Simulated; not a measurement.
{"material": "Ca in Ru at 600 K", "family": "solutes at the grain boundaries of liners, plugs and other chip metals", "design": {"metal": "Ru", "solute": "Ca", "kelvin": 600}, "subject": "A solute's segregation to high-angle grain boundaries of a metal", "method": "The DFT code: r²SCAN with PAW at 420 eV and Gaussian smearing of 0.2 eV, extrapolated to none, with spin where the host is Co, and a starting spin on solutes that may keep one. One solute lies in a crystal of 96 to 128 atoms, or at one of three high-angle boundaries in a periodic bicrystal of 80 to 112. The learned potential PET-OMat (or PET-MAD, for Ti, and for O and F in Co, Mo and W) picks up to four sites at each, and DFT relaxes them. The boundaries' widths, the harmonic vibrations and the thermal expansion come from such a potential. White and Coghlan's isotherm combines the sites. Each energy is corrected, from DFT's stress, for the strain that the cell would release if the grain could swell or the boundary widen. The boundary's stiffness is the potential's.", "check_against_measurements": {"summary": "No usable free energy of one solute was found measured in any of these metals, so the checks are on others. On fourteen pairs in Cu, Ni, Al, Pt and Nb, the change between two solutes was 0.28 eV off, against 0.46 for predicting no change, and on ten in Fe it was 0.55 against 0.35, mostly since P and S were 1.1 and 0.7 eV too strong, with nearly every large change in the right direction. The measured values were about 0.6 of ours, so the error grows with the strength. Four pairs in hcp metals were checked, which is too few for a verdict. Ca and Y in Mg (−0.37 and −0.25 eV) were near the −0.32 and −0.27 that we derived from single boundaries' profiles (Mouhib 2024, whose own value from the peak is about −0.16, and Robson 2016). Co and Cr in Zr were too strong by 1.2 and 0.5 eV, against tracer diffusion's −0.07 and 0 (Corvalán Moya 2007), and the cause is unchecked. In an as-grown Ru film, which needn't be at equilibrium, one impurity that segregates in our calculation wasn't enriched at the boundaries (Wang and co-workers). Nothing checks the deepest site or the added volume, and the clean boundaries' energies, which the reports print, failed a check against hot metals, by threefold in W and Mo.", "properties": {"free energy of segregation to the boundaries": {"bar": "unchecked", "least_change_taken_as_resolved": "0.7 eV"}}, "failed": {"a clean boundary's energy": "an error in a change of 0.60 in the logarithm, against a bar of 0.30 and 0.50 for predicting no change"}}, "limits": "Three ordered boundaries stand for a polycrystal's. The sites fill independently, so solutes neither attract nor repel one another, beyond their own images 5 to 10 Å away. Whether the solute would dissolve or precipitate isn't tested. A site is set aside if the boundary rebuilds around it and stays so without the solute. In the small cell one grain can slide about 1 Å towards a solute. Such sites are kept, and their number is rough. A solute with no preference comes out near −0.05 eV, since the sites that are counted can make several monolayers. The boundaries in Ti, hcp Co and Au include twins or other boundaries of low energy, since some that are more general rebuild in the potential. r²SCAN in the DFT code gives hcp Co a fault of −75 mJ/m², against a measured 27 (Korner 1983), and magnetises Pd, which is held nonmagnetic here. The causes are unchecked. A solute with spin starts from one state in each cell, and no lower one is sought. In test cells of non-magnetic metals, of which only Cu's had a grain boundary, other starts lowered none by more than 0.13 eV, except Co in Au (0.7 eV). At the twist boundaries of Ti and hcp Co, the k-mesh lacks some of the cell's symmetry along its long axis, which the DFT code may warn of. The effect wasn't measured.", "values": [{"property": "volume that one dissolved atom adds", "value": 8.0, "unit": "Å³"}, {"property": "free energy of segregation to the boundaries", "value": -0.829, "unit": "eV"}, {"property": "segregation energy at the deepest site that was calculated", "value": -1.696, "unit": "eV"}], "free_energy_of_segregation_eV_by_kelvin": {"400": -0.764, "500": -0.796, "600": -0.829, "700": -0.861, "800": -0.892, "900": -0.918}, "report": "Ru is hcp here, with a = 2.704 Å, c = 4.262 Å and a bulk modulus of 339 GPa.\nIn the grain, Ca (in place of one Ru, 12 neighbours at 2.74–2.78 Å and the next at 3.76) changes the volume by +8.00 Å³, or +59% of one Ru atom's. The learned potential PET-OMat relaxed that cell, and r²SCAN relaxed it further.\nThe energy to move one Ca from the grain to each site, without vibrations, so that a negative one attracts it. The learned potential PET-OMat picked and first relaxed these sites, and r²SCAN in the DFT code relaxed them further wherever its forces asked for that. A site's number names a place in that clean boundary, and is the same for every solute in this metal. Its count can take in other sites that are nearly alike.\n  Σ7(21-30) tilt, clean 1.90 J/m² at 0 K:\n    -1.70 eV, counted as 6.6 sites/nm² (in place of one Ru, 0.4 Å from site 2, 10 neighbours at 2.66–3.00 Å and the next at 3.23)\n  (11-22) twin, clean 0.77 J/m² at 0 K:\n    -0.63 eV, counted as 8.5 sites/nm² (in place of one Ru, 0.1 Å from site 3, with like sites only 2.65 Å apart, 12 neighbours at 2.71–2.84 Å and the next at 3.67)\n    -0.38 eV, counted as 16.9 sites/nm² (in place of one Ru, 0.1 Å from site 1, with like sites only 2.50 Å apart, 11 neighbours at 2.57–2.84 Å and the next at 3.52)\n    -0.14 eV, counted as 16.9 sites/nm² (in place of one Ru, 0.0 Å from site 2, with like sites only 2.65 Å apart, 12 neighbours at 2.72–2.84 Å and the next at 3.69)\n  Σ7(0001) twist, clean 1.19 J/m² at 0 K:\n    -1.29 eV, counted as 4.5 sites/nm² (in place of one Ru, with the grains slid, 10 neighbours at 2.44–2.85 Å and the next at 3.37)\nTo the three boundaries together, at 600 K and a quarter of a monolayer, the free energy of segregation is -0.83 eV. It would be -0.69 without the vibrations and thermal expansion, which are the learned potential's, on the structures that it relaxed.", "cells": [{"cell": "clean grain", "k_mesh": [5, 5, 5], "energy_eV": -565507.420461315, "stress_GPa": [[-0.1759, 0.0, -0.0], [0.0, -0.1759, -0.0], [-0.0, -0.0, -0.1115]], "total_site_moment_bohr_magnetons": 0.0, "start_made_by": "the ideal lattice", "start_angstrom": {"symbols": ["Ru", "Ru", "Ru", "Ru", "Ru", "Ru", "Ru", "Ru", "Ru", "Ru", "Ru", "Ru", "Ru", "Ru", "Ru", "Ru", "Ru", "Ru", "Ru", "Ru", "Ru", "Ru", "Ru", "Ru", "Ru", "Ru", "Ru", "Ru", "Ru", "Ru", "Ru", "Ru", "Ru", "Ru", "Ru", "Ru", "Ru", "Ru", "Ru", "Ru", "Ru", "Ru", "Ru", "Ru", "Ru", "Ru", "Ru", "Ru", "Ru", "Ru", "Ru", "Ru", "Ru", "Ru", "Ru", "Ru", "Ru", "Ru", "Ru", "Ru", "Ru", "Ru", "Ru", "Ru", "Ru", "Ru", "Ru", "Ru", "Ru", "Ru", "Ru", "Ru", "Ru", "Ru", "Ru", "Ru", "Ru", "Ru", "Ru", "Ru", "Ru", "Ru", "Ru", "Ru", "Ru", "Ru", "Ru", "Ru", "Ru", "Ru", "Ru", "Ru", "Ru", "Ru", "Ru", "Ru"], "cell": [[10.8148, 0.0, 0.0], [-5.4074, 9.365892, 0.0], [0.0, 0.0, 12.7848]], "positions": [[0.0, 0.0, 0.0], [0.0, 1.560982, 2.1308], [0.0, 0.0, 4.2616], [0.0, 1.560982, 6.3924], [0.0, 0.0, 8.5232], [0.0, 1.560982, 10.654], [-1.35185, 2.341473, 0.0], [-1.35185, 3.902455, 2.1308], [-1.35185, 2.341473, 4.2616], [-1.35185, 3.902455, 6.3924], [-1.35185, 2.341473, 8.5232], [-1.35185, 3.902455, 10.654], [-2.7037, 4.682946, 0.0], [-2.7037, 6.243928, 2.1308], [-2.7037, 4.682946, 4.2616], [-2.7037, 6.243928, 6.3924], [-2.7037, 4.682946, 8.5232], [-2.7037, 6.243928, 10.654], [-4.05555, 7.024419, 0.0], [-4.05555, 8.585401, 2.1308], [-4.05555, 7.024419, 4.2616], [-4.05555, 8.585401, 6.3924], [-4.05555, 7.024419, 8.5232], [-4.05555, 8.585401, 10.654], [2.7037, 0.0, 0.0], [2.7037, 1.560982, 2.1308], [2.7037, 0.0, 4.2616], [2.7037, 1.560982, 6.3924], [2.7037, 0.0, 8.5232], [2.7037, 1.560982, 10.654], [1.35185, 2.341473, 0.0], [1.35185, 3.902455, 2.1308], [1.35185, 2.341473, 4.2616], [1.35185, 3.902455, 6.3924], [1.35185, 2.341473, 8.5232], [1.35185, 3.902455, 10.654], [0.0, 4.682946, 0.0], [0.0, 6.243928, 2.1308], [0.0, 4.682946, 4.2616], [0.0, 6.243928, 6.3924], [0.0, 4.682946, 8.5232], [0.0, 6.243928, 10.654], [-1.35185, 7.024419, 0.0], [-1.35185, 8.585401, 2.1308], [-1.35185, 7.024419, 4.2616], [-1.35185, 8.585401, 6.3924], [-1.35185, 7.024419, 8.5232], [-1.35185, 8.585401, 10.654], [5.4074, 0.0, 0.0], [5.4074, 1.560982, 2.1308], [5.4074, 0.0, 4.2616], [5.4074, 1.560982, 6.3924], [5.4074, 0.0, 8.5232], [5.4074, 1.560982, 10.654], [4.05555, 2.341473, 0.0], [4.05555, 3.902455, 2.1308], [4.05555, 2.341473, 4.2616], [4.05555, 3.902455, 6.3924], [4.05555, 2.341473, 8.5232], [4.05555, 3.902455, 10.654], [2.7037, 4.682946, 0.0], [2.7037, 6.243928, 2.1308], [2.7037, 4.682946, 4.2616], [2.7037, 6.243928, 6.3924], [2.7037, 4.682946, 8.5232], [2.7037, 6.243928, 10.654], [1.35185, 7.024419, 0.0], [1.35185, 8.585401, 2.1308], [1.35185, 7.024419, 4.2616], [1.35185, 8.585401, 6.3924], [1.35185, 7.024419, 8.5232], [1.35185, 8.585401, 10.654], [8.1111, 0.0, 0.0], [8.1111, 1.560982, 2.1308], [8.1111, 0.0, 4.2616], [8.1111, 1.560982, 6.3924], [8.1111, 0.0, 8.5232], [8.1111, 1.560982, 10.654], [6.75925, 2.341473, 0.0], [6.75925, 3.902455, 2.1308], [6.75925, 2.341473, 4.2616], [6.75925, 3.902455, 6.3924], [6.75925, 2.341473, 8.5232], [6.75925, 3.902455, 10.654], [5.4074, 4.682946, 0.0], [5.4074, 6.243928, 2.1308], [5.4074, 4.682946, 4.2616], [5.4074, 6.243928, 6.3924], [5.4074, 4.682946, 8.5232], [5.4074, 6.243928, 10.654], [4.05555, 7.024419, 0.0], [4.05555, 8.585401, 2.1308], [4.05555, 7.024419, 4.2616], [4.05555, 8.585401, 6.3924], [4.05555, 7.024419, 8.5232], [4.05555, 8.585401, 10.654]]}, "relaxed_by_dft_angstrom": {"symbols": ["Ru", "Ru", "Ru", "Ru", "Ru", "Ru", "Ru", "Ru", "Ru", "Ru", "Ru", "Ru", "Ru", "Ru", "Ru", "Ru", "Ru", "Ru", "Ru", "Ru", "Ru", "Ru", "Ru", "Ru", "Ru", "Ru", "Ru", "Ru", "Ru", "Ru", "Ru", "Ru", "Ru", "Ru", "Ru", "Ru", "Ru", "Ru", "Ru", "Ru", "Ru", "Ru", "Ru", "Ru", "Ru", "Ru", "Ru", "Ru", "Ru", "Ru", "Ru", "Ru", "Ru", "Ru", "Ru", "Ru", "Ru", "Ru", "Ru", "Ru", "Ru", "Ru", "Ru", "Ru", "Ru", "Ru", "Ru", "Ru", "Ru", "Ru", "Ru", "Ru", "Ru", "Ru", "Ru", "Ru", "Ru", "Ru", "Ru", "Ru", "Ru", "Ru", "Ru", "Ru", "Ru", "Ru", "Ru", "Ru", "Ru", "Ru", "Ru", "Ru", "Ru", "Ru", "Ru", "Ru"], "cell": [[10.8148, 0.0, 0.0], [-5.4074, 9.365892, 0.0], [0.0, 0.0, 12.7848]], "positions": [[-0.0, -0.0, -0.0], [0.0, 1.560982, 2.1308], [-0.0, -0.0, 4.2616], [0.0, 1.560982, 6.3924], [-0.0, -0.0, 8.5232], [0.0, 1.560982, 10.654], [-1.35185, 2.341473, -0.0], [-1.35185, 3.902455, 2.1308], [-1.35185, 2.341473, 4.2616], [-1.35185, 3.902455, 6.3924], [-1.35185, 2.341473, 8.5232], [-1.35185, 3.902455, 10.654], [-2.7037, 4.682946, -0.0], [-2.7037, 6.243928, 2.1308], [-2.7037, 4.682946, 4.2616], [-2.7037, 6.243928, 6.3924], [-2.7037, 4.682946, 8.5232], [-2.7037, 6.243928, 10.654], [-4.05555, 7.024419, -0.0], [-4.05555, 8.585401, 2.1308], [-4.05555, 7.024419, 4.2616], [-4.05555, 8.585401, 6.3924], [-4.05555, 7.024419, 8.5232], [-4.05555, 8.585401, 10.654], [2.7037, -0.0, -0.0], [2.7037, 1.560982, 2.1308], [2.7037, -0.0, 4.2616], [2.7037, 1.560982, 6.3924], [2.7037, -0.0, 8.5232], [2.7037, 1.560982, 10.654], [1.35185, 2.341473, -0.0], [1.35185, 3.902455, 2.1308], [1.35185, 2.341473, 4.2616], [1.35185, 3.902455, 6.3924], [1.35185, 2.341473, 8.5232], [1.35185, 3.902455, 10.654], [-0.0, 4.682946, -0.0], [0.0, 6.243928, 2.1308], [-0.0, 4.682946, 4.2616], [0.0, 6.243928, 6.3924], [-0.0, 4.682946, 8.5232], [0.0, 6.243928, 10.654], [-1.35185, 7.024419, -0.0], [-1.35185, 8.585401, 2.1308], [-1.35185, 7.024419, 4.2616], [-1.35185, 8.585401, 6.3924], [-1.35185, 7.024419, 8.5232], [-1.35185, 8.585401, 10.654], [5.4074, -0.0, -0.0], [5.4074, 1.560982, 2.1308], [5.4074, -0.0, 4.2616], [5.4074, 1.560982, 6.3924], [5.4074, -0.0, 8.5232], [5.4074, 1.560982, 10.654], [4.05555, 2.341473, -0.0], [4.05555, 3.902455, 2.1308], [4.05555, 2.341473, 4.2616], [4.05555, 3.902455, 6.3924], [4.05555, 2.341473, 8.5232], [4.05555, 3.902455, 10.654], [2.7037, 4.682946, -0.0], [2.7037, 6.243928, 2.1308], [2.7037, 4.682946, 4.2616], [2.7037, 6.243928, 6.3924], [2.7037, 4.682946, 8.5232], [2.7037, 6.243928, 10.654], [1.35185, 7.024419, -0.0], [1.35185, 8.585401, 2.1308], [1.35185, 7.024419, 4.2616], [1.35185, 8.585401, 6.3924], [1.35185, 7.024419, 8.5232], [1.35185, 8.585401, 10.654], [8.1111, -0.0, -0.0], [8.1111, 1.560982, 2.1308], [8.1111, -0.0, 4.2616], [8.1111, 1.560982, 6.3924], [8.1111, -0.0, 8.5232], [8.1111, 1.560982, 10.654], [6.75925, 2.341473, -0.0], [6.75925, 3.902455, 2.1308], [6.75925, 2.341473, 4.2616], [6.75925, 3.902455, 6.3924], [6.75925, 2.341473, 8.5232], [6.75925, 3.902455, 10.654], [5.4074, 4.682946, -0.0], [5.4074, 6.243928, 2.1308], [5.4074, 4.682946, 4.2616], [5.4074, 6.243928, 6.3924], [5.4074, 4.682946, 8.5232], [5.4074, 6.243928, 10.654], [4.05555, 7.024419, -0.0], [4.05555, 8.585401, 2.1308], [4.05555, 7.024419, 4.2616], [4.05555, 8.585401, 6.3924], [4.05555, 7.024419, 8.5232], [4.05555, 8.585401, 10.654]]}}, {"cell": "grain with one Ca", "site": "in place of one Ru, 12 neighbours at 2.74–2.78 Å and the next at 3.76", "energy_from_the_grain_eV": 0.0, "k_mesh": [5, 5, 5], "energy_eV": -561435.7710175582, "stress_GPa": [[-1.9945, 0.0, 0.0], [0.0, -1.9945, 0.0], [0.0, 0.0, -2.7548]], "total_site_moment_bohr_magnetons": 0.0, "start_made_by": "relaxation in the learned potential PET-OMat", "start_angstrom": {"symbols": ["Ca", "Ru", "Ru", "Ru", "Ru", "Ru", "Ru", "Ru", "Ru", "Ru", "Ru", "Ru", "Ru", "Ru", "Ru", "Ru", "Ru", "Ru", "Ru", "Ru", "Ru", "Ru", "Ru", "Ru", "Ru", "Ru", "Ru", "Ru", "Ru", "Ru", "Ru", "Ru", "Ru", "Ru", "Ru", "Ru", "Ru", "Ru", "Ru", "Ru", "Ru", "Ru", "Ru", "Ru", "Ru", "Ru", "Ru", "Ru", "Ru", "Ru", "Ru", "Ru", "Ru", "Ru", "Ru", "Ru", "Ru", "Ru", "Ru", "Ru", "Ru", "Ru", "Ru", "Ru", "Ru", "Ru", "Ru", "Ru", "Ru", "Ru", "Ru", "Ru", "Ru", "Ru", "Ru", "Ru", "Ru", "Ru", "Ru", "Ru", "Ru", "Ru", "Ru", "Ru", "Ru", "Ru", "Ru", "Ru", "Ru", "Ru", "Ru", "Ru", "Ru", "Ru", "Ru", "Ru"], "cell": [[10.8148, 0.0, 0.0], [-5.4074, 9.365892, 0.0], [0.0, 0.0, 12.7848]], "positions": [[0.000944, 0.003896, 0.004883], [0.000944, 1.613148, 2.220669], [0.000944, 0.003896, 4.261889], [0.000944, 1.56255, 6.397283], [0.000944, 0.003896, 8.532677], [0.000944, 1.613148, 10.573897], [-1.392906, 2.414166, 0.004883], [-1.35302, 3.911698, 2.15185], [-1.363009, 2.351811, 4.286404], [-1.351181, 3.911981, 6.397283], [-1.363009, 2.351811, 8.508162], [-1.35302, 3.911698, 10.642716], [-2.692311, 4.692873, 0.004883], [-2.699183, 6.24332, 2.15185], [-2.705239, 4.685409, 4.271727], [-2.698018, 6.244771, 6.397283], [-2.705239, 4.685409, 8.522839], [-2.699183, 6.24332, 10.642716], [-4.016026, 6.957544, 0.004883], [-4.012803, 8.565163, 2.220669], [-4.055079, 7.014613, 4.286404], [-4.056622, 8.590462, 6.397283], [-4.055079, 7.014613, 8.508162], [-4.012803, 8.565163, 10.573897], [2.785224, 0.005871, 0.004883], [2.691529, 1.557306, 2.12878], [2.716274, 0.011157, 4.286404], [2.707155, 1.566328, 6.397283], [2.716274, 0.011157, 8.508162], [2.691529, 1.557306, 10.665786], [1.394794, 2.414166, 0.004883], [1.354908, 3.911698, 2.15185], [1.364897, 2.351811, 4.286404], [1.353069, 3.911981, 6.397283], [1.364897, 2.351811, 8.508162], [1.354908, 3.911698, 10.642716], [0.000944, 4.679443, 0.004883], [0.000944, 6.247824, 2.136314], [0.000944, 4.690953, 4.269409], [0.000944, 6.247824, 6.397283], [0.000944, 4.690953, 8.525157], [0.000944, 6.247824, 10.658252], [-1.357314, 7.032015, 0.004883], [-1.345219, 8.588455, 2.15185], [-1.347346, 7.02626, 4.269409], [-1.345893, 8.586721, 6.397283], [-1.347346, 7.02626, 8.525157], [-1.345219, 8.588455, 10.642716], [5.408344, -0.008165, 0.004883], [5.408344, 1.564609, 2.13824], [5.408344, 0.006763, 4.271727], [5.408344, 1.569159, 6.397283], [5.408344, 0.006763, 8.522839], [5.408344, 1.564609, 10.656326], [4.055754, 2.344942, 0.004883], [4.056261, 3.906486, 2.13824], [4.054674, 2.344319, 4.263941], [4.060202, 3.904211, 6.397283], [4.054674, 2.344319, 8.530625], [4.056261, 3.906486, 10.656326], [2.694199, 4.692873, 0.004883], [2.701071, 6.24332, 2.15185], [2.707127, 4.685409, 4.271727], [2.699906, 6.244771, 6.397283], [2.707127, 4.685409, 8.522839], [2.701071, 6.24332, 10.642716], [1.359202, 7.032015, 0.004883], [1.347107, 8.588455, 2.15185], [1.349234, 7.02626, 4.269409], [1.347781, 8.586721, 6.397283], [1.349234, 7.02626, 8.525157], [1.347107, 8.588455, 10.642716], [8.031465, 0.005871, 0.004883], [8.125159, 1.557306, 2.12878], [8.100414, 0.011157, 4.286404], [8.109533, 1.566328, 6.397283], [8.100414, 0.011157, 8.508162], [8.125159, 1.557306, 10.665786], [6.760934, 2.344942, 0.004883], [6.760427, 3.906486, 2.13824], [6.762014, 2.344319, 4.263941], [6.756487, 3.904211, 6.397283], [6.762014, 2.344319, 8.530625], [6.760427, 3.906486, 10.656326], [5.408344, 4.687697, 0.004883], [5.408344, 6.262969, 2.12878], [5.408344, 4.688944, 4.263941], [5.408344, 6.244925, 6.397283], [5.408344, 4.688944, 8.530625], [5.408344, 6.262969, 10.665786], [4.017915, 6.957544, 0.004883], [4.014692, 8.565163, 2.220669], [4.056967, 7.014613, 4.286404], [4.05851, 8.590462, 6.397283], [4.056967, 7.014613, 8.508162], [4.014692, 8.565163, 10.573897]]}, "relaxed_by_dft_angstrom": {"symbols": ["Ca", "Ru", "Ru", "Ru", "Ru", "Ru", "Ru", "Ru", "Ru", "Ru", "Ru", "Ru", "Ru", "Ru", "Ru", "Ru", "Ru", "Ru", "Ru", "Ru", "Ru", "Ru", "Ru", "Ru", "Ru", "Ru", "Ru", "Ru", "Ru", "Ru", "Ru", "Ru", "Ru", "Ru", "Ru", "Ru", "Ru", "Ru", "Ru", "Ru", "Ru", "Ru", "Ru", "Ru", "Ru", "Ru", "Ru", "Ru", "Ru", "Ru", "Ru", "Ru", "Ru", "Ru", "Ru", "Ru", "Ru", "Ru", "Ru", "Ru", "Ru", "Ru", "Ru", "Ru", "Ru", "Ru", "Ru", "Ru", "Ru", "Ru", "Ru", "Ru", "Ru", "Ru", "Ru", "Ru", "Ru", "Ru", "Ru", "Ru", "Ru", "Ru", "Ru", "Ru", "Ru", "Ru", "Ru", "Ru", "Ru", "Ru", "Ru", "Ru", "Ru", "Ru", "Ru", "Ru"], "cell": [[10.8148, 0.0, 0.0], [-5.4074, 9.365892, 0.0], [0.0, 0.0, 12.7848]], "positions": [[0.000944, 0.003896, 0.004883], [0.000944, 1.612657, 2.222785], [0.000944, 0.003896, 4.265376], [0.000944, 1.566803, 6.397283], [0.000944, 0.003896, 8.52919], [0.000944, 1.612657, 10.571781], [-1.392286, 2.414087, 0.004883], [-1.353112, 3.908324, 2.151258], [-1.365525, 2.352122, 4.284404], [-1.351561, 3.913086, 6.397283], [-1.365525, 2.352122, 8.510162], [-1.353112, 3.908324, 10.643308], [-2.692184, 4.692946, 0.004883], [-2.70215, 6.244927, 2.151258], [-2.705953, 4.684997, 4.271431], [-2.697251, 6.243889, 6.397283], [-2.705953, 4.684997, 8.523135], [-2.70215, 6.244927, 10.643308], [-4.015784, 6.95812, 0.004883], [-4.013228, 8.565408, 2.222785], [-4.056068, 7.012279, 4.284404], [-4.052939, 8.588335, 6.397283], [-4.056068, 7.012279, 8.510162], [-4.013228, 8.565408, 10.571781], [2.784846, 0.005373, 0.004883], [2.689457, 1.55611, 2.128983], [2.717801, 0.01318, 4.284404], [2.707288, 1.566405, 6.397283], [2.717801, 0.01318, 8.510162], [2.689457, 1.55611, 10.665583], [1.394174, 2.414087, 0.004883], [1.355, 3.908324, 2.151258], [1.367413, 2.352122, 4.284404], [1.35345, 3.913086, 6.397283], [1.367413, 2.352122, 8.510162], [1.355, 3.908324, 10.643308], [0.000944, 4.675319, 0.004883], [0.000944, 6.247824, 2.137903], [0.000944, 4.689214, 4.266394], [0.000944, 6.247824, 6.397283], [0.000944, 4.689214, 8.528172], [0.000944, 6.247824, 10.656663], [-1.360886, 7.034077, 0.004883], [-1.348094, 8.590221, 2.151258], [-1.348852, 7.027129, 4.266394], [-1.344746, 8.586498, 6.397283], [-1.348852, 7.027129, 8.528172], [-1.348094, 8.590221, 10.643308], [5.408344, -0.008311, 0.004883], [5.408344, 1.564961, 2.137625], [5.408344, 0.007588, 4.271431], [5.408344, 1.567382, 6.397283], [5.408344, 0.007588, 8.523135], [5.408344, 1.564961, 10.656941], [4.049706, 2.341451, 0.004883], [4.056566, 3.90631, 2.137625], [4.054506, 2.344222, 4.263437], [4.058662, 3.905099, 6.397283], [4.054506, 2.344222, 8.531129], [4.056566, 3.90631, 10.656941], [2.694072, 4.692946, 0.004883], [2.704038, 6.244927, 2.151258], [2.707841, 4.684997, 4.271431], [2.699139, 6.243889, 6.397283], [2.707841, 4.684997, 8.523135], [2.704038, 6.244927, 10.643308], [1.362774, 7.034077, 0.004883], [1.349982, 8.590221, 2.151258], [1.35074, 7.027129, 4.266394], [1.346634, 8.586498, 6.397283], [1.35074, 7.027129, 8.528172], [1.349982, 8.590221, 10.643308], [8.031842, 0.005373, 0.004883], [8.127231, 1.55611, 2.128983], [8.098887, 0.01318, 4.284404], [8.1094, 1.566405, 6.397283], [8.098887, 0.01318, 8.510162], [8.127231, 1.55611, 10.665583], [6.766982, 2.341451, 0.004883], [6.760122, 3.90631, 2.137625], [6.762182, 2.344222, 4.263437], [6.758026, 3.905099, 6.397283], [6.762182, 2.344222, 8.531129], [6.760122, 3.90631, 10.656941], [5.408344, 4.69468, 0.004883], [5.408344, 6.265361, 2.128983], [5.408344, 4.689138, 4.263437], [5.408344, 6.244772, 6.397283], [5.408344, 4.689138, 8.531129], [5.408344, 6.265361, 10.665583], [4.017672, 6.95812, 0.004883], [4.015116, 8.565408, 2.222785], [4.057956, 7.012279, 4.284404], [4.054827, 8.588335, 6.397283], [4.057956, 7.012279, 8.510162], [4.015116, 8.565408, 10.571781]]}}, {"cell": "clean Σ7(21-30) tilt boundary", "k_mesh": [4, 5, 2], "energy_eV": -518367.3519199305, "stress_GPa": [[-1.9468, 0.0, -0.1943], [0.0, -1.3993, 0.0], [-0.1943, 0.0, 0.2941]], "total_site_moment_bohr_magnetons": 0.0, "start_made_by": "relaxation in the learned potential PET-OMat", "start_angstrom": {"symbols": ["Ru", "Ru", "Ru", "Ru", "Ru", "Ru", "Ru", "Ru", "Ru", "Ru", "Ru", "Ru", "Ru", "Ru", "Ru", "Ru", "Ru", "Ru", "Ru", "Ru", "Ru", "Ru", "Ru", "Ru", "Ru", "Ru", "Ru", "Ru", "Ru", "Ru", "Ru", "Ru", "Ru", "Ru", "Ru", "Ru", "Ru", "Ru", "Ru", "Ru", "Ru", "Ru", "Ru", "Ru", "Ru", "Ru", "Ru", "Ru", "Ru", "Ru", "Ru", "Ru", "Ru", "Ru", "Ru", "Ru", "Ru", "Ru", "Ru", "Ru", "Ru", "Ru", "Ru", "Ru", "Ru", "Ru", "Ru", "Ru", "Ru", "Ru", "Ru", "Ru", "Ru", "Ru", "Ru", "Ru", "Ru", "Ru", "Ru", "Ru", "Ru", "Ru", "Ru", "Ru", "Ru", "Ru", "Ru", "Ru"], "cell": [[8.5232, 0.0, 0.0], [0.0, 7.153318, 0.0], [1.70464, 0.0, 19.963102]], "positions": [[2.776011, 2.467743, 15.39918], [4.81435, 0.773659, 15.719902], [2.808859, 4.809463, 16.422258], [4.910156, 3.308868, 16.615351], [2.728512, 0.270566, 17.133561], [4.891483, 5.930057, 17.470215], [2.756211, 2.788362, 18.078582], [4.881137, 1.284975, 18.338855], [2.767071, 5.379304, 18.95498], [4.892705, 3.832356, 19.229319], [2.755168, 0.773532, 19.828741], [3.191268, 6.391709, 0.158224], [1.053731, 3.332886, 0.757645], [3.179365, 1.785938, 1.031984], [1.065299, 5.880266, 1.648109], [3.190225, 4.376879, 1.908382], [1.054953, 1.235184, 2.516749], [3.217925, 6.894676, 2.853404], [1.03628, 3.856374, 3.371614], [3.137577, 2.355778, 3.564706], [1.132086, 6.391582, 4.267062], [3.170425, 4.697498, 4.587784], [1.891945, 6.044402, 14.569336], [4.115206, 4.350318, 14.248614], [1.859097, 1.232805, 13.546257], [4.0194, 6.885527, 13.353165], [1.939445, 3.847225, 12.834955], [4.038073, 2.353398, 12.4983], [1.911745, 6.365021, 11.889934], [4.048419, 4.861634, 11.62966], [1.900885, 1.802645, 11.013536], [4.036851, 0.255697, 10.739197], [1.912788, 4.350191, 10.139775], [4.033648, 2.81505, 9.847189], [1.909585, 6.909545, 9.247768], [4.045551, 5.362597, 8.973429], [1.898017, 2.303607, 8.357304], [4.034691, 0.800221, 8.097031], [1.908363, 4.811843, 7.488664], [4.006992, 3.318017, 7.15201], [1.927036, 0.279715, 6.6338], [4.087339, 5.932437, 6.440707], [1.83123, 2.814923, 5.738351], [4.054491, 1.120839, 5.417629], [7.037611, 2.467743, 15.39918], [9.07595, 0.773659, 15.719902], [7.070459, 4.809463, 16.422258], [9.171756, 3.308868, 16.615351], [6.990112, 0.270566, 17.133561], [9.153083, 5.930057, 17.470215], [7.017811, 2.788362, 18.078582], [9.142737, 1.284975, 18.338855], [7.028671, 5.379304, 18.95498], [9.154305, 3.832356, 19.229319], [7.016768, 0.773532, 19.828741], [7.452868, 6.391709, 0.158224], [5.315331, 3.332886, 0.757645], [7.440965, 1.785938, 1.031984], [5.326899, 5.880266, 1.648109], [7.451825, 4.376879, 1.908382], [5.316553, 1.235184, 2.516749], [7.479525, 6.894676, 2.853404], [5.29788, 3.856374, 3.371614], [7.399177, 2.355778, 3.564706], [5.393686, 6.391582, 4.267062], [7.432025, 4.697498, 4.587784], [6.153545, 6.044402, 14.569336], [8.376806, 4.350318, 14.248614], [6.120697, 1.232805, 13.546257], [8.281, 6.885527, 13.353165], [6.201045, 3.847225, 12.834955], [8.299673, 2.353398, 12.4983], [6.173345, 6.365021, 11.889934], [8.310019, 4.861634, 11.62966], [6.162485, 1.802645, 11.013536], [8.298451, 0.255697, 10.739197], [6.174388, 4.350191, 10.139775], [8.295248, 2.81505, 9.847189], [6.171185, 6.909545, 9.247768], [8.307151, 5.362597, 8.973429], [6.159617, 2.303607, 8.357304], [8.296291, 0.800221, 8.097031], [6.169963, 4.811843, 7.488664], [8.268592, 3.318017, 7.15201], [6.188636, 0.279715, 6.6338], [8.348939, 5.932437, 6.440707], [6.09283, 2.814923, 5.738351], [8.316091, 1.120839, 5.417629]]}, "relaxed_by_dft_angstrom": {"symbols": ["Ru", "Ru", "Ru", "Ru", "Ru", "Ru", "Ru", "Ru", "Ru", "Ru", "Ru", "Ru", "Ru", "Ru", "Ru", "Ru", "Ru", "Ru", "Ru", "Ru", "Ru", "Ru", "Ru", "Ru", "Ru", "Ru", "Ru", "Ru", "Ru", "Ru", "Ru", "Ru", "Ru", "Ru", "Ru", "Ru", "Ru", "Ru", "Ru", "Ru", "Ru", "Ru", "Ru", "Ru", "Ru", "Ru", "Ru", "Ru", "Ru", "Ru", "Ru", "Ru", "Ru", "Ru", "Ru", "Ru", "Ru", "Ru", "Ru", "Ru", "Ru", "Ru", "Ru", "Ru", "Ru", "Ru", "Ru", "Ru", "Ru", "Ru", "Ru", "Ru", "Ru", "Ru", "Ru", "Ru", "Ru", "Ru", "Ru", "Ru", "Ru", "Ru", "Ru", "Ru", "Ru", "Ru", "Ru", "Ru"], "cell": [[8.5232, 0.0, 0.0], [0.0, 7.153318, 0.0], [1.70464, 0.0, 19.963102]], "positions": [[2.792939, 2.470579, 15.385663], [4.820038, 0.774963, 15.722525], [2.79721, 4.809615, 16.422747], [4.915034, 3.316141, 16.624051], [2.727698, 0.266132, 17.116726], [4.895806, 5.927528, 17.459346], [2.752251, 2.7919, 18.072593], [4.882865, 1.288611, 18.333454], [2.772863, 5.387952, 18.953972], [4.893718, 3.840813, 19.221853], [2.755332, 0.76991, 19.826138], [3.191104, 6.395331, 0.160826], [1.052719, 3.324428, 0.765111], [3.173573, 1.777289, 1.032992], [1.063571, 5.87663, 1.65351], [3.194185, 4.373341, 1.914371], [1.05063, 1.237713, 2.527618], [3.218738, 6.89911, 2.870238], [1.031402, 3.849101, 3.362913], [3.149226, 2.355627, 3.564217], [1.126398, 6.390279, 4.264439], [3.153497, 4.694662, 4.601301], [1.875017, 6.047238, 14.582852], [4.109518, 4.351622, 14.24599], [1.870746, 1.232956, 13.545768], [4.014522, 6.8928, 13.344464], [1.940258, 3.842791, 12.851789], [4.03375, 2.350869, 12.509169], [1.915705, 6.368559, 11.895922], [4.046691, 4.86527, 11.635061], [1.895093, 1.811293, 11.014543], [4.035839, 0.264154, 10.746662], [1.912624, 4.346569, 10.142377], [4.033812, 2.818672, 9.844587], [1.910598, 6.901087, 9.240302], [4.051343, 5.353948, 8.972421], [1.899745, 2.299971, 8.351903], [4.030731, 0.796682, 8.091042], [1.912686, 4.814372, 7.477795], [4.006178, 3.322451, 7.135175], [1.931914, 0.272442, 6.6425], [4.07569, 5.932286, 6.441196], [1.836918, 2.81362, 5.740974], [4.071419, 1.118003, 5.404112], [7.054539, 2.470579, 15.385663], [9.081638, 0.774963, 15.722525], [7.05881, 4.809615, 16.422747], [9.176634, 3.316141, 16.624051], [6.989298, 0.266132, 17.116726], [9.157406, 5.927528, 17.459346], [7.013851, 2.7919, 18.072593], [9.144465, 1.288611, 18.333454], [7.034463, 5.387952, 18.953972], [9.155318, 3.840813, 19.221853], [7.016932, 0.76991, 19.826138], [7.452704, 6.395331, 0.160826], [5.314319, 3.324428, 0.765111], [7.435173, 1.777289, 1.032992], [5.325171, 5.87663, 1.65351], [7.455785, 4.373341, 1.914371], [5.31223, 1.237713, 2.527618], [7.480338, 6.89911, 2.870238], [5.293002, 3.849101, 3.362913], [7.410826, 2.355627, 3.564217], [5.387998, 6.390279, 4.264439], [7.415097, 4.694662, 4.601301], [6.136617, 6.047238, 14.582852], [8.371118, 4.351622, 14.24599], [6.132346, 1.232956, 13.545768], [8.276122, 6.8928, 13.344464], [6.201858, 3.842791, 12.851789], [8.29535, 2.350869, 12.509169], [6.177305, 6.368559, 11.895922], [8.308291, 4.86527, 11.635061], [6.156693, 1.811293, 11.014543], [8.297439, 0.264154, 10.746662], [6.174224, 4.346569, 10.142377], [8.295412, 2.818672, 9.844587], [6.172198, 6.901087, 9.240302], [8.312943, 5.353948, 8.972421], [6.161345, 2.299971, 8.351903], [8.292331, 0.796682, 8.091042], [6.174286, 4.814372, 7.477795], [8.267778, 3.322451, 7.135175], [6.193514, 0.272442, 6.6425], [8.33729, 5.932286, 6.441196], [6.098518, 2.81362, 5.740974], [8.333019, 1.118003, 5.404112]]}}, {"cell": "Σ7(21-30) tilt boundary with one Ca", "site": "in place of one Ru, 0.4 Å from site 2, 10 neighbours at 2.66–3.00 Å and the next at 3.23", "energy_from_the_grain_eV": -1.696, "k_mesh": [4, 5, 2], "energy_eV": -514297.3387956335, "stress_GPa": [[-3.8018, -0.3116, 1.1721], [-0.3116, -2.7279, 1.0009], [1.1721, 1.0009, -3.1433]], "total_site_moment_bohr_magnetons": 0.0, "start_made_by": "relaxation in the learned potential PET-OMat", "start_angstrom": {"symbols": ["Ru", "Ru", "Ru", "Ru", "Ru", "Ru", "Ru", "Ru", "Ru", "Ru", "Ru", "Ru", "Ru", "Ru", "Ru", "Ru", "Ru", "Ru", "Ru", "Ru", "Ru", "Ru", "Ru", "Ru", "Ru", "Ru", "Ru", "Ru", "Ru", "Ru", "Ru", "Ru", "Ru", "Ru", "Ru", "Ru", "Ru", "Ru", "Ru", "Ru", "Ru", "Ru", "Ca", "Ru", "Ru", "Ru", "Ru", "Ru", "Ru", "Ru", "Ru", "Ru", "Ru", "Ru", "Ru", "Ru", "Ru", "Ru", "Ru", "Ru", "Ru", "Ru", "Ru", "Ru", "Ru", "Ru", "Ru", "Ru", "Ru", "Ru", "Ru", "Ru", "Ru", "Ru", "Ru", "Ru", "Ru", "Ru", "Ru", "Ru", "Ru", "Ru", "Ru", "Ru", "Ru", "Ru", "Ru", "Ru"], "cell": [[8.5232, 0.0, 0.0], [0.0, 7.153318, 0.0], [1.70464, 0.0, 19.963102]], "positions": [[2.831114, 2.488118, 15.367024], [4.849989, 0.818566, 15.730687], [2.858433, 4.842858, 16.420735], [4.966359, 3.356402, 16.602306], [2.779101, 0.308134, 17.113093], [4.957435, 5.97389, 17.438976], [2.812945, 2.838525, 18.039633], [4.949314, 1.343967, 18.317842], [2.842213, 5.446168, 18.929951], [4.967825, 3.89189, 19.185675], [2.83194, 0.830211, 19.801111], [3.268326, 6.462829, 0.133215], [1.133342, 3.383537, 0.705774], [3.260112, 1.844671, 1.011506], [1.1444, 5.962331, 1.597383], [3.287601, 4.441973, 1.832516], [1.155314, 1.317001, 2.505084], [3.294743, 6.965175, 2.857105], [1.118773, 3.968947, 3.207239], [3.351477, 2.419393, 3.55733], [1.161557, 6.471589, 4.260317], [3.251168, 4.842246, 4.484481], [1.817597, 6.024404, 14.620839], [4.089586, 4.355484, 14.243094], [1.839766, 1.197402, 13.564874], [3.963418, 6.870308, 13.379949], [1.897439, 3.803446, 12.892751], [3.982983, 2.315681, 12.556159], [1.859033, 6.328295, 11.941454], [3.987691, 4.826024, 11.670201], [1.831685, 1.774137, 11.046336], [3.971452, 0.221733, 10.791463], [1.847776, 4.292381, 10.193146], [3.971088, 2.767809, 9.884094], [1.834573, 6.832974, 9.302562], [3.990674, 5.309302, 9.037889], [1.827289, 2.228356, 8.433854], [3.933434, 0.73751, 8.119585], [1.856959, 4.808263, 7.601267], [3.964899, 3.263007, 7.203249], [1.83564, 0.146618, 6.688927], [4.012477, 5.821532, 6.460337], [1.540258, 2.75402, 5.557839], [4.011905, 1.043814, 5.402413], [7.091772, 2.486094, 15.369966], [9.112969, 0.818676, 15.729741], [7.118448, 4.841618, 16.423534], [9.226901, 3.356495, 16.601077], [7.04152, 0.305861, 17.111269], [9.217826, 5.973284, 17.436702], [7.075727, 2.836064, 18.045131], [9.208806, 1.344054, 18.31775], [7.103472, 5.443766, 18.934046], [9.224348, 3.891671, 19.185875], [7.09276, 0.828326, 19.805923], [7.52509, 6.460028, 0.12983], [5.398748, 3.376425, 0.727312], [7.522616, 1.840433, 1.017626], [5.407946, 5.948431, 1.620962], [7.520212, 4.442546, 1.835781], [5.422453, 1.289838, 2.490976], [7.561898, 6.95364, 2.83081], [5.397189, 3.92577, 3.318072], [7.5342, 2.415158, 3.575075], [5.470548, 6.470277, 4.266071], [7.5018, 4.742558, 4.525014], [6.078249, 6.024616, 14.622621], [8.348046, 4.355161, 14.245015], [6.099313, 1.197817, 13.568205], [8.225421, 6.869614, 13.382196], [6.158307, 3.800632, 12.888449], [8.246958, 2.313924, 12.561913], [6.120901, 6.324559, 11.944518], [8.250598, 4.823619, 11.672665], [6.09106, 1.767786, 11.056671], [8.23177, 0.22124, 10.796708], [6.103981, 4.29236, 10.197088], [8.220537, 2.757841, 9.892544], [6.094959, 6.852279, 9.301174], [8.226704, 5.299401, 9.039918], [6.065955, 2.211192, 8.406397], [8.224691, 0.731004, 8.130442], [6.083332, 4.768572, 7.552035], [8.106303, 3.25389, 7.273821], [6.077258, 0.169645, 6.742028], [8.278149, 5.781646, 6.494157], [6.057496, 2.824234, 5.733301], [8.040558, 0.930401, 5.443979]]}, "relaxed_by_dft_angstrom": {"symbols": ["Ru", "Ru", "Ru", "Ru", "Ru", "Ru", "Ru", "Ru", "Ru", "Ru", "Ru", "Ru", "Ru", "Ru", "Ru", "Ru", "Ru", "Ru", "Ru", "Ru", "Ru", "Ru", "Ru", "Ru", "Ru", "Ru", "Ru", "Ru", "Ru", "Ru", "Ru", "Ru", "Ru", "Ru", "Ru", "Ru", "Ru", "Ru", "Ru", "Ru", "Ru", "Ru", "Ca", "Ru", "Ru", "Ru", "Ru", "Ru", "Ru", "Ru", "Ru", "Ru", "Ru", "Ru", "Ru", "Ru", "Ru", "Ru", "Ru", "Ru", "Ru", "Ru", "Ru", "Ru", "Ru", "Ru", "Ru", "Ru", "Ru", "Ru", "Ru", "Ru", "Ru", "Ru", "Ru", "Ru", "Ru", "Ru", "Ru", "Ru", "Ru", "Ru", "Ru", "Ru", "Ru", "Ru", "Ru", "Ru"], "cell": [[8.5232, 0.0, 0.0], [0.0, 7.153318, 0.0], [1.70464, 0.0, 19.963102]], "positions": [[2.824657, 2.482349, 15.371164], [4.852164, 0.814458, 15.727089], [2.865256, 4.837913, 16.424327], [4.96252, 3.347909, 16.599874], [2.775607, 0.297267, 17.110855], [4.954332, 5.964432, 17.434831], [2.810672, 2.83051, 18.041313], [4.947076, 1.332336, 18.3153], [2.840901, 5.437522, 18.934045], [4.967451, 3.883992, 19.192574], [2.829249, 0.823087, 19.798131], [3.268482, 6.451344, 0.136526], [1.136804, 3.373371, 0.711263], [3.254988, 1.838334, 1.007999], [1.143176, 5.939763, 1.609427], [3.284664, 4.431384, 1.841373], [1.154913, 1.302194, 2.489531], [3.285055, 6.950989, 2.848032], [1.107514, 3.955202, 3.211504], [3.35586, 2.393847, 3.55102], [1.165853, 6.460524, 4.268373], [3.255278, 4.828571, 4.503556], [1.82616, 6.022203, 14.616955], [4.090037, 4.35802, 14.246292], [1.834826, 1.200695, 13.562532], [3.971172, 6.874147, 13.380491], [1.902191, 3.81016, 12.899584], [3.98509, 2.323083, 12.563617], [1.864571, 6.332706, 11.940583], [3.98505, 4.837547, 11.668238], [1.830846, 1.784501, 11.044271], [3.97701, 0.23138, 10.789052], [1.846833, 4.299937, 10.181187], [3.970621, 2.778066, 9.879051], [1.843736, 6.848529, 9.28882], [3.994112, 5.328868, 9.034556], [1.823558, 2.24528, 8.433187], [3.940845, 0.755642, 8.120427], [1.867256, 4.814403, 7.596189], [3.962316, 3.272259, 7.216106], [1.837676, 0.174803, 6.680103], [4.024647, 5.847905, 6.459917], [1.528552, 2.764895, 5.551946], [4.001479, 1.06441, 5.414293], [7.084181, 2.480066, 15.375249], [9.116715, 0.816547, 15.724915], [7.122642, 4.836894, 16.426423], [9.221298, 3.349255, 16.599463], [7.039631, 0.295497, 17.105594], [9.214267, 5.962099, 17.430724], [7.072042, 2.827588, 18.050927], [9.205928, 1.333071, 18.314629], [7.103436, 5.435426, 18.939086], [9.224744, 3.881996, 19.189158], [7.089316, 0.819817, 19.805133], [7.527394, 6.449818, 0.132306], [5.402291, 3.363074, 0.733335], [7.521848, 1.831143, 1.012532], [5.404073, 5.934914, 1.624716], [7.512373, 4.429021, 1.845234], [5.420647, 1.271993, 2.468306], [7.557162, 6.943816, 2.832614], [5.396632, 3.911121, 3.326137], [7.536146, 2.389822, 3.563246], [5.455818, 6.467877, 4.266348], [7.506944, 4.7204, 4.538905], [6.090249, 6.024382, 14.617289], [8.347217, 4.356444, 14.24726], [6.0952, 1.203082, 13.567806], [8.232004, 6.872694, 13.380304], [6.162474, 3.809751, 12.890608], [8.247422, 2.32101, 12.565336], [6.127498, 6.329699, 11.93883], [8.253095, 4.833753, 11.668383], [6.090033, 1.778168, 11.058143], [8.241222, 0.233073, 10.795135], [6.104781, 4.300276, 10.19416], [8.222727, 2.76728, 9.892983], [6.103264, 6.867025, 9.301913], [8.228662, 5.312637, 9.02918], [6.061121, 2.222976, 8.408101], [8.232399, 0.746837, 8.129051], [6.081516, 4.777723, 7.554199], [8.099459, 3.264245, 7.281815], [6.07787, 0.199851, 6.730853], [8.286388, 5.79677, 6.49814], [6.044105, 2.848549, 5.737314], [8.033605, 0.939148, 5.448365]]}}, {"cell": "clean (11-22) twin boundary", "k_mesh": [5, 5, 2], "energy_eV": -471251.61963105586, "stress_GPa": [[1.8758, 0.0, -0.0], [0.0, 1.0378, 0.0626], [-0.0, 0.0626, -0.0302]], "total_site_moment_bohr_magnetons": 0.0, "start_made_by": "relaxation in the learned potential PET-OMat", "start_angstrom": {"symbols": ["Ru", "Ru", "Ru", "Ru", "Ru", "Ru", "Ru", "Ru", "Ru", "Ru", "Ru", "Ru", "Ru", "Ru", "Ru", "Ru", "Ru", "Ru", "Ru", "Ru", "Ru", "Ru", "Ru", "Ru", "Ru", "Ru", "Ru", "Ru", "Ru", "Ru", "Ru", "Ru", "Ru", "Ru", "Ru", "Ru", "Ru", "Ru", "Ru", "Ru", "Ru", "Ru", "Ru", "Ru", "Ru", "Ru", "Ru", "Ru", "Ru", "Ru", "Ru", "Ru", "Ru", "Ru", "Ru", "Ru", "Ru", "Ru", "Ru", "Ru", "Ru", "Ru", "Ru", "Ru", "Ru", "Ru", "Ru", "Ru", "Ru", "Ru", "Ru", "Ru", "Ru", "Ru", "Ru", "Ru", "Ru", "Ru", "Ru", "Ru"], "cell": [[4.682946, 5.046903, -0.0], [-4.682946, 5.046903, -0.0], [0.0, -1.429956, 23.09771]], "positions": [[1.936356, 5.600171, 18.012226], [-1.932537, 3.076719, 18.012226], [-0.398132, -0.16113, 19.093845], [0.40195, 2.362321, 19.093845], [1.94678, 4.169196, 20.263036], [-1.942961, 1.645745, 20.263036], [-0.384989, 3.447389, 21.38852], [0.388808, 0.923937, 21.38852], [-2.73082, 2.715819, 22.542495], [2.734638, 5.239271, 22.542495], [-0.389347, 8.474634, 0.574299], [0.393165, 5.951182, 0.574299], [1.956483, 2.696162, 1.728274], [-1.952665, 5.219613, 1.728274], [-0.394693, 7.021257, 2.853759], [-4.284434, 4.497806, 2.853759], [-2.739604, 6.30468, 4.02295], [2.743423, 3.781229, 4.02295], [-0.405117, 5.590282, 5.104569], [0.408935, 8.113734, 5.104569], [-0.401537, 6.307587, 16.762403], [0.405355, 3.784136, 16.762403], [1.936608, 5.595296, 15.511534], [2.750156, 3.071845, 15.511534], [-0.398147, 4.881123, 14.43096], [0.401965, 2.357672, 14.43096], [1.9464, 4.161735, 13.259635], [-1.942581, 1.638284, 13.259635], [-0.386938, 3.440941, 12.138965], [0.390757, 5.964393, 12.138965], [1.954535, 2.702609, 10.977829], [2.73223, 5.22606, 10.977829], [-0.395073, 1.981815, 9.85716], [0.398891, 4.505266, 9.85716], [1.943326, 6.30933, 8.685835], [2.743438, 3.785878, 8.685835], [-0.404865, 5.595157, 7.605261], [0.408683, 3.071705, 7.605261], [1.939936, 4.882866, 6.354392], [-1.936118, 7.406317, 6.354392], [-2.74659, 5.600171, 18.012226], [2.750408, 3.076719, 18.012226], [-0.398132, 4.885773, 19.093845], [0.40195, 7.409224, 19.093845], [-2.736166, 4.169196, 20.263036], [-1.942961, 6.692647, 20.263036], [4.297956, 3.447389, 21.38852], [0.388808, 5.97084, 21.38852], [1.952126, 2.715819, 22.542495], [-1.948308, 5.239271, 22.542495], [-0.389347, 3.427731, 0.574299], [0.393165, 0.904279, 0.574299], [1.956483, 7.743064, 1.728274], [2.730281, 5.219613, 1.728274], [-0.394693, 1.974354, 2.853759], [0.398511, 4.497806, 2.853759], [1.943341, 6.30468, 4.02295], [-1.939523, 3.781229, 4.02295], [-0.405117, 0.54338, 5.104569], [0.408935, 3.066831, 5.104569], [-0.401537, 1.260684, 16.762403], [-4.277591, 3.784136, 16.762403], [-2.746338, 5.595296, 15.511534], [-1.93279, 3.071845, 15.511534], [-0.398147, -0.16578, 14.43096], [0.401965, 7.404574, 14.43096], [-2.736546, 4.161735, 13.259635], [-1.942581, 6.685187, 13.259635], [-0.386938, 8.487844, 12.138965], [0.390757, 0.91749, 12.138965], [-2.728411, 2.702609, 10.977829], [-1.950716, 5.22606, 10.977829], [-0.395073, 7.028718, 9.85716], [-4.284054, 4.505266, 9.85716], [-2.73962, 6.30933, 8.685835], [-1.939508, 3.785878, 8.685835], [-0.404865, 0.548254, 7.605261], [0.408683, 8.118608, 7.605261], [-2.743009, 4.882866, 6.354392], [-1.936118, 2.359414, 6.354392]]}, "relaxed_by_dft_angstrom": {"symbols": ["Ru", "Ru", "Ru", "Ru", "Ru", "Ru", "Ru", "Ru", "Ru", "Ru", "Ru", "Ru", "Ru", "Ru", "Ru", "Ru", "Ru", "Ru", "Ru", "Ru", "Ru", "Ru", "Ru", "Ru", "Ru", "Ru", "Ru", "Ru", "Ru", "Ru", "Ru", "Ru", "Ru", "Ru", "Ru", "Ru", "Ru", "Ru", "Ru", "Ru", "Ru", "Ru", "Ru", "Ru", "Ru", "Ru", "Ru", "Ru", "Ru", "Ru", "Ru", "Ru", "Ru", "Ru", "Ru", "Ru", "Ru", "Ru", "Ru", "Ru", "Ru", "Ru", "Ru", "Ru", "Ru", "Ru", "Ru", "Ru", "Ru", "Ru", "Ru", "Ru", "Ru", "Ru", "Ru", "Ru", "Ru", "Ru", "Ru", "Ru"], "cell": [[4.682946, 5.046903, 0.0], [-4.682946, 5.046903, 0.0], [0.0, -1.429956, 23.09771]], "positions": [[1.939258, 5.599033, 18.01309], [-1.93544, 3.075581, 18.01309], [-0.406529, -0.155664, 19.085657], [0.410347, 2.367787, 19.085657], [1.948109, 4.169616, 20.267463], [-1.94429, 1.646165, 20.267463], [-0.388038, 3.449269, 21.385978], [0.391856, 0.925818, 21.385978], [-2.73107, 2.711311, 22.546359], [2.734889, 5.234763, 22.546359], [-0.389597, 8.479142, 0.570435], [0.393416, 5.95569, 0.570435], [1.953435, 2.694281, 1.730817], [-1.949617, 5.217732, 1.730817], [-0.393364, 7.020837, 2.849332], [-4.285763, 4.497385, 2.849332], [-2.748002, 6.299214, 4.031138], [2.75182, 3.775763, 4.031138], [-0.402215, 5.59142, 5.103704], [0.406033, 8.114872, 5.103704], [-0.407131, 6.328487, 16.761617], [0.41095, 3.805036, 16.761617], [1.941139, 5.592477, 15.512982], [2.745625, 3.069026, 15.512982], [-0.407214, 4.881771, 14.439165], [0.411032, 2.35832, 14.439165], [1.949992, 4.158378, 13.253565], [-1.946174, 1.634926, 13.253565], [-0.389799, 3.446224, 12.144681], [0.393618, 5.969675, 12.144681], [1.951674, 2.697327, 10.972114], [2.735091, 5.220778, 10.972114], [-0.391481, 1.985172, 9.86323], [0.395299, 4.508624, 9.86323], [1.934259, 6.308682, 8.67763], [2.752505, 3.78523, 8.67763], [-0.400334, 5.597976, 7.603812], [0.404152, 3.074524, 7.603812], [1.934342, 4.861966, 6.355178], [-1.930523, 7.385417, 6.355178], [-2.743688, 5.599033, 18.01309], [2.747506, 3.075581, 18.01309], [-0.406529, 4.891239, 19.085657], [0.410347, 7.41469, 19.085657], [-2.734837, 4.169616, 20.267463], [-1.94429, 6.693068, 20.267463], [4.294908, 3.449269, 21.385978], [0.391856, 5.972721, 21.385978], [1.951876, 2.711311, 22.546359], [-1.948057, 5.234763, 22.546359], [-0.389597, 3.432239, 0.570435], [0.393416, 0.908787, 0.570435], [1.953435, 7.741184, 1.730817], [2.733329, 5.217732, 1.730817], [-0.393364, 1.973934, 2.849332], [0.397183, 4.497385, 2.849332], [1.934944, 6.299214, 4.031138], [-1.931126, 3.775763, 4.031138], [-0.402215, 0.544517, 5.103704], [0.406033, 3.067969, 5.103704], [-0.407131, 1.281584, 16.761617], [-4.271996, 3.805036, 16.761617], [-2.741807, 5.592477, 15.512982], [-1.937321, 3.069026, 15.512982], [-0.407214, -0.165132, 14.439165], [0.411032, 7.405223, 14.439165], [-2.732954, 4.158378, 13.253565], [-1.946174, 6.681829, 13.253565], [-0.389799, 8.493127, 12.144681], [0.393618, 0.922772, 12.144681], [-2.731272, 2.697327, 10.972114], [-1.947855, 5.220778, 10.972114], [-0.391481, 7.032075, 9.86323], [-4.287647, 4.508624, 9.86323], [-2.748687, 6.308682, 8.67763], [-1.930441, 3.78523, 8.67763], [-0.400334, 0.551073, 7.603812], [0.404152, 8.121427, 7.603812], [-2.748604, 4.861966, 6.355178], [-1.930523, 2.338514, 6.355178]]}}, {"cell": "(11-22) twin boundary with one Ca", "site": "in place of one Ru, 0.1 Å from site 3, with like sites only 2.65 Å apart, 12 neighbours at 2.71–2.84 Å and the next at 3.67", "energy_from_the_grain_eV": -0.631, "k_mesh": [5, 5, 2], "energy_eV": -467180.62072095356, "stress_GPa": [[-0.4728, -0.4204, 0.0135], [-0.4204, -1.5667, 0.0769], [0.0135, 0.0769, -2.2769]], "total_site_moment_bohr_magnetons": 0.0, "start_made_by": "relaxation in the learned potential PET-OMat", "start_angstrom": {"symbols": ["Ru", "Ru", "Ru", "Ru", "Ru", "Ru", "Ru", "Ru", "Ru", "Ru", "Ru", "Ru", "Ru", "Ru", "Ru", "Ru", "Ru", "Ru", "Ru", "Ru", "Ru", "Ru", "Ru", "Ru", "Ru", "Ru", "Ru", "Ru", "Ru", "Ru", "Ru", "Ru", "Ru", "Ru", "Ru", "Ru", "Ru", "Ru", "Ru", "Ru", "Ru", "Ru", "Ru", "Ru", "Ru", "Ru", "Ru", "Ru", "Ru", "Ru", "Ru", "Ru", "Ru", "Ru", "Ru", "Ru", "Ru", "Ru", "Ru", "Ru", "Ru", "Ca", "Ru", "Ru", "Ru", "Ru", "Ru", "Ru", "Ru", "Ru", "Ru", "Ru", "Ru", "Ru", "Ru", "Ru", "Ru", "Ru", "Ru", "Ru"], "cell": [[4.682946, 5.046903, 0.0], [-4.682946, 5.046903, 0.0], [0.0, -1.429956, 23.09771]], "positions": [[1.953957, 5.616368, 18.02486], [-1.842203, 3.078494, 18.066989], [-0.429119, -0.130094, 19.169078], [0.422767, 2.3514, 19.116336], [1.947425, 4.180944, 20.298457], [-1.946868, 1.661117, 20.303617], [-0.387051, 3.452814, 21.423057], [0.398865, 0.935527, 21.430685], [-2.730114, 2.719815, 22.575634], [2.737953, 5.243272, 22.574502], [-0.389114, 8.484014, 0.598043], [0.396818, 5.961766, 0.593408], [1.954825, 2.700428, 1.749849], [-1.947369, 5.225027, 1.749263], [-0.3916, 7.026217, 2.863145], [-4.283776, 4.502936, 2.864802], [-2.746417, 6.30497, 4.040697], [2.753811, 3.781545, 4.041143], [-0.399446, 5.59671, 5.108874], [0.406984, 8.119783, 5.108496], [-0.484266, 6.180366, 16.765245], [0.430094, 3.787632, 16.765401], [1.957502, 5.607483, 15.511108], [2.674537, 3.059981, 15.497722], [-0.383495, 4.89012, 14.409844], [0.421556, 2.34015, 14.417518], [1.949371, 4.167665, 13.232259], [-1.950206, 1.647637, 13.227075], [-0.389168, 3.447783, 12.117045], [0.391832, 5.970381, 12.120169], [1.953289, 2.702779, 10.96085], [2.737927, 5.227638, 10.954293], [-0.389403, 1.990455, 9.847055], [0.398245, 4.512199, 9.850295], [1.935498, 6.314053, 8.670273], [2.753235, 3.789731, 8.669332], [-0.397959, 5.601538, 7.600548], [0.406218, 3.078272, 7.598058], [1.936467, 4.866296, 6.354806], [-1.928856, 7.388766, 6.355909], [-2.718369, 5.634123, 18.056964], [2.677529, 3.068163, 18.036702], [-0.382729, 4.901684, 19.125137], [0.416118, 7.375414, 19.186933], [-2.731815, 4.175458, 20.269442], [-1.935358, 6.707618, 20.302853], [4.298111, 3.461684, 21.427697], [0.389994, 5.97569, 21.420805], [1.953761, 2.718007, 22.567195], [-1.949267, 5.238884, 22.568285], [-0.387278, 3.439227, 0.595935], [0.395631, 0.913837, 0.596046], [1.954721, 7.748327, 1.748385], [2.733816, 5.223695, 1.748681], [-0.392632, 1.979347, 2.864467], [0.399491, 4.501712, 2.864718], [1.936304, 6.304711, 4.041306], [-1.929633, 3.781879, 4.041356], [-0.399877, 0.549788, 5.108357], [0.406818, 3.072842, 5.108564], [-0.380308, 1.329816, 16.76677], [-4.209768, 3.661164, 16.766871], [-2.716955, 5.627233, 15.476994], [-1.845842, 3.070982, 15.469798], [-0.429407, -0.141638, 14.366125], [0.41627, 7.363244, 14.348206], [-2.729899, 4.162778, 13.260945], [-1.93755, 6.693637, 13.226999], [-0.386655, 8.50398, 12.112714], [0.400364, 0.930519, 12.110043], [-2.730626, 2.704424, 10.952603], [-1.949352, 5.2228, 10.960408], [-0.391372, 7.035269, 9.845461], [-4.285727, 4.511144, 9.847568], [-2.747305, 6.313423, 8.668516], [-1.928172, 3.7907, 8.668956], [-0.39863, 0.554921, 7.59926], [0.405679, 8.12536, 7.597877], [-2.746632, 4.86633, 6.355994], [-1.929301, 2.341998, 6.355882]]}, "relaxed_by_dft_angstrom": {"symbols": ["Ru", "Ru", "Ru", "Ru", "Ru", "Ru", "Ru", "Ru", "Ru", "Ru", "Ru", "Ru", "Ru", "Ru", "Ru", "Ru", "Ru", "Ru", "Ru", "Ru", "Ru", "Ru", "Ru", "Ru", "Ru", "Ru", "Ru", "Ru", "Ru", "Ru", "Ru", "Ru", "Ru", "Ru", "Ru", "Ru", "Ru", "Ru", "Ru", "Ru", "Ru", "Ru", "Ru", "Ru", "Ru", "Ru", "Ru", "Ru", "Ru", "Ru", "Ru", "Ru", "Ru", "Ru", "Ru", "Ru", "Ru", "Ru", "Ru", "Ru", "Ru", "Ca", "Ru", "Ru", "Ru", "Ru", "Ru", "Ru", "Ru", "Ru", "Ru", "Ru", "Ru", "Ru", "Ru", "Ru", "Ru", "Ru", "Ru", "Ru"], "cell": [[4.682946, 5.046903, 0.0], [-4.682946, 5.046903, 0.0], [0.0, -1.429956, 23.09771]], "positions": [[1.964492, 5.617284, 18.010757], [-1.842329, 3.079363, 18.063842], [-0.423967, -0.131723, 19.167959], [0.420646, 2.342461, 19.103577], [1.947507, 4.178108, 20.291315], [-1.955691, 1.659246, 20.300408], [-0.390565, 3.449136, 21.420886], [0.400658, 0.931103, 21.428948], [-2.729314, 2.724532, 22.573446], [2.737539, 5.242911, 22.56918], [-0.389828, 8.483196, 0.599219], [0.39783, 5.962437, 0.595426], [1.953061, 2.702311, 1.747023], [-1.948875, 5.227946, 1.74747], [-0.391148, 7.02837, 2.862525], [-4.28414, 4.504062, 2.863947], [-2.747321, 6.302333, 4.038675], [2.751988, 3.781317, 4.040837], [-0.400391, 5.596764, 5.112142], [0.406217, 8.120745, 5.109067], [-0.479578, 6.176076, 16.766778], [0.424359, 3.801167, 16.766158], [1.96754, 5.610351, 15.524125], [2.677921, 3.065994, 15.497125], [-0.375599, 4.886878, 14.409627], [0.422065, 2.33404, 14.430817], [1.950132, 4.164889, 13.237372], [-1.956298, 1.645922, 13.228834], [-0.392888, 3.444283, 12.119512], [0.392722, 5.964782, 12.131442], [1.953334, 2.698161, 10.965586], [2.737136, 5.229344, 10.958145], [-0.390807, 1.992326, 9.846831], [0.400422, 4.514571, 9.850521], [1.934778, 6.310564, 8.673456], [2.75448, 3.791629, 8.671244], [-0.399461, 5.601158, 7.601741], [0.404954, 3.078298, 7.598727], [1.936527, 4.867626, 6.35619], [-1.930605, 7.391705, 6.356514], [-2.714573, 5.632574, 18.0565], [2.677637, 3.073228, 18.037215], [-0.376061, 4.897499, 19.125477], [0.407873, 7.372275, 19.181365], [-2.732181, 4.167793, 20.264806], [-1.934399, 6.705861, 20.297842], [4.300883, 3.462425, 21.42336], [0.389961, 5.97001, 21.408497], [1.952304, 2.712991, 22.563073], [-1.951133, 5.243183, 22.567038], [-0.388832, 3.440114, 0.596897], [0.395779, 0.908314, 0.592594], [1.954128, 7.745698, 1.744158], [2.734762, 5.225589, 1.748076], [-0.391904, 1.980918, 2.863295], [0.397978, 4.501641, 2.865216], [1.935151, 6.30639, 4.041338], [-1.928514, 3.783639, 4.042541], [-0.401536, 0.550781, 5.108561], [0.407688, 3.072592, 5.108481], [-0.365348, 1.338133, 16.766938], [-4.234111, 3.67456, 16.767731], [-2.71284, 5.625918, 15.476924], [-1.844053, 3.071791, 15.470132], [-0.423471, -0.140604, 14.367277], [0.409164, 7.363428, 14.355637], [-2.730307, 4.155607, 13.26538], [-1.934736, 6.693552, 13.231572], [-0.383599, 8.504748, 12.116296], [0.402018, 0.926717, 12.110515], [-2.729815, 2.711252, 10.954017], [-1.950398, 5.229954, 10.961341], [-0.392072, 7.035836, 9.84519], [-4.285709, 4.508195, 9.851179], [-2.748376, 6.314635, 8.670255], [-1.930832, 3.791988, 8.670907], [-0.399357, 0.555272, 7.597765], [0.405865, 8.125192, 7.60039], [-2.747003, 4.867523, 6.357296], [-1.930643, 2.345278, 6.353102]]}}, {"cell": "(11-22) twin boundary with one Ca", "site": "in place of one Ru, 0.1 Å from site 1, with like sites only 2.50 Å apart, 11 neighbours at 2.57–2.84 Å and the next at 3.52", "energy_from_the_grain_eV": -0.383, "k_mesh": [5, 5, 2], "energy_eV": -467180.3646892528, "stress_GPa": [[-0.256, -0.0707, -0.281], [-0.0707, -1.299, 0.4498], [-0.281, 0.4498, -2.5672]], "total_site_moment_bohr_magnetons": 0.0, "start_made_by": "relaxation in the learned potential PET-OMat", "start_angstrom": {"symbols": ["Ru", "Ru", "Ru", "Ru", "Ru", "Ru", "Ru", "Ru", "Ru", "Ru", "Ru", "Ru", "Ru", "Ru", "Ru", "Ru", "Ru", "Ru", "Ru", "Ru", "Ru", "Ru", "Ru", "Ru", "Ru", "Ru", "Ru", "Ru", "Ru", "Ru", "Ru", "Ru", "Ru", "Ru", "Ru", "Ru", "Ru", "Ru", "Ru", "Ru", "Ru", "Ru", "Ru", "Ru", "Ru", "Ru", "Ru", "Ru", "Ru", "Ru", "Ru", "Ru", "Ru", "Ru", "Ru", "Ru", "Ru", "Ru", "Ru", "Ru", "Ru", "Ru", "Ru", "Ru", "Ru", "Ru", "Ru", "Ru", "Ru", "Ru", "Ru", "Ru", "Ru", "Ru", "Ru", "Ru", "Ca", "Ru", "Ru", "Ru"], "cell": [[4.682946, 5.046903, 0.0], [-4.682946, 5.046903, 0.0], [0.0, -1.429956, 23.09771]], "positions": [[1.942368, 5.603273, 18.023216], [-1.93076, 3.080209, 18.02243], [-0.403704, -0.150184, 19.090601], [0.413148, 2.372637, 19.089636], [1.947997, 4.176246, 20.267158], [-1.943036, 1.653586, 20.266714], [-0.390067, 3.458941, 21.381038], [0.390029, 0.934266, 21.380891], [-2.733191, 2.719626, 22.535461], [2.73235, 5.243271, 22.537195], [-0.396876, 8.488235, 0.551865], [0.387755, 5.966383, 0.561111], [1.944049, 2.70987, 1.714372], [-1.95566, 5.232109, 1.71412], [-0.398799, 7.036223, 2.838296], [-4.285654, 4.497903, 2.799266], [-2.762082, 6.307153, 4.020808], [2.720263, 3.773676, 4.009716], [-0.416735, 5.616986, 5.086608], [0.396883, 8.157345, 5.112097], [-0.399744, 6.328513, 16.778047], [0.417707, 3.803412, 16.776341], [1.952774, 5.58363, 15.532377], [2.755362, 3.061792, 15.53268], [-0.396239, 4.874405, 14.462995], [0.423446, 2.352345, 14.467581], [1.966286, 4.150408, 13.27983], [-1.93145, 1.623791, 13.283839], [-0.368789, 3.436187, 12.176455], [0.408879, 5.959544, 12.179378], [1.963204, 2.67665, 11.010685], [2.762114, 5.212833, 10.981385], [-0.382468, 2.021556, 9.94724], [0.408628, 4.510587, 9.912719], [1.910078, 6.300769, 8.739934], [2.725411, 3.727544, 8.740461], [-0.408655, 5.595852, 7.624891], [0.413824, 3.172379, 7.60332], [1.871675, 4.884937, 6.278852], [-1.934172, 7.41417, 6.392906], [-2.740394, 5.603705, 18.023042], [2.752538, 3.080475, 18.02286], [-0.403951, 4.896386, 19.091227], [0.412711, 7.418694, 19.08947], [-2.735765, 4.176522, 20.267003], [-1.943918, 6.6998, 20.26746], [4.292782, 3.456636, 21.379648], [0.391424, 5.980607, 21.381169], [1.946689, 2.72038, 22.537879], [-1.951964, 5.243295, 22.536791], [-0.395045, 3.445363, 0.555992], [0.389002, 0.919321, 0.550468], [1.944456, 7.756065, 1.709597], [2.723353, 5.22626, 1.712101], [-0.393112, 1.98771, 2.812939], [0.386294, 4.50951, 2.835017], [1.920086, 6.30937, 4.015406], [-1.93792, 3.78509, 3.98958], [-0.414153, 0.54467, 4.955248], [0.36839, 3.068668, 5.108431], [-0.399719, 1.280797, 16.779045], [-4.264348, 3.804215, 16.777852], [-2.728826, 5.585651, 15.531172], [-1.926793, 3.060934, 15.530485], [-0.395803, -0.171481, 14.464595], [0.423108, 7.396292, 14.467558], [-2.720972, 4.148153, 13.284276], [-1.931816, 6.672607, 13.275499], [-0.378365, 8.479242, 12.191135], [0.405948, 0.905709, 12.1861], [-2.709507, 2.676924, 11.007774], [-1.930476, 5.199755, 11.014142], [-0.384074, 7.031256, 9.888273], [-4.26268, 4.459914, 9.941001], [-2.666954, 6.310453, 8.747111], [-1.922859, 3.770104, 8.688227], [-0.329299, 0.544467, 7.524584], [0.463535, 8.032852, 7.639645], [-2.663437, 4.871123, 6.289032], [-1.98742, 2.367595, 6.290221]]}, "relaxed_by_dft_angstrom": {"symbols": ["Ru", "Ru", "Ru", "Ru", "Ru", "Ru", "Ru", "Ru", "Ru", "Ru", "Ru", "Ru", "Ru", "Ru", "Ru", "Ru", "Ru", "Ru", "Ru", "Ru", "Ru", "Ru", "Ru", "Ru", "Ru", "Ru", "Ru", "Ru", "Ru", "Ru", "Ru", "Ru", "Ru", "Ru", "Ru", "Ru", "Ru", "Ru", "Ru", "Ru", "Ru", "Ru", "Ru", "Ru", "Ru", "Ru", "Ru", "Ru", "Ru", "Ru", "Ru", "Ru", "Ru", "Ru", "Ru", "Ru", "Ru", "Ru", "Ru", "Ru", "Ru", "Ru", "Ru", "Ru", "Ru", "Ru", "Ru", "Ru", "Ru", "Ru", "Ru", "Ru", "Ru", "Ru", "Ru", "Ru", "Ca", "Ru", "Ru", "Ru"], "cell": [[4.682946, 5.046903, 0.0], [-4.682946, 5.046903, 0.0], [0.0, -1.429956, 23.09771]], "positions": [[1.943466, 5.601328, 18.020558], [-1.931777, 3.078982, 18.023651], [-0.404909, -0.152104, 19.090385], [0.414389, 2.372611, 19.090186], [1.950558, 4.174762, 20.267889], [-1.94528, 1.652877, 20.266251], [-0.388437, 3.458317, 21.379066], [0.390949, 0.933446, 21.381853], [-2.733447, 2.721219, 22.536856], [2.733339, 5.243461, 22.538383], [-0.393204, 8.488845, 0.550842], [0.388655, 5.9679, 0.562819], [1.94428, 2.7113, 1.715511], [-1.952205, 5.2335, 1.713324], [-0.401446, 7.042058, 2.836898], [-4.282554, 4.498487, 2.803084], [-2.751463, 6.318723, 4.026318], [2.719467, 3.775089, 4.004553], [-0.416671, 5.615678, 5.086391], [0.394915, 8.148356, 5.119675], [-0.400551, 6.326161, 16.777773], [0.415294, 3.801491, 16.777393], [1.950683, 5.583124, 15.532375], [2.756636, 3.060893, 15.531168], [-0.397402, 4.870735, 14.465947], [0.420596, 2.353713, 14.467673], [1.96303, 4.146988, 13.283358], [-1.931697, 1.619852, 13.284963], [-0.36802, 3.439465, 12.161291], [0.409809, 5.959522, 12.178361], [1.960049, 2.675337, 11.014054], [2.756803, 5.221913, 10.980249], [-0.386453, 2.010506, 9.944507], [0.41064, 4.507245, 9.903674], [1.916543, 6.299315, 8.740356], [2.725522, 3.721438, 8.746513], [-0.406951, 5.591585, 7.612741], [0.412237, 3.171823, 7.598466], [1.887474, 4.889991, 6.283384], [-1.928835, 7.412116, 6.394469], [-2.740734, 5.600962, 18.021176], [2.750493, 3.077892, 18.021065], [-0.405564, 4.893712, 19.093488], [0.413156, 7.415346, 19.089076], [-2.735242, 4.176564, 20.26841], [-1.945161, 6.697878, 20.267092], [4.29422, 3.454544, 21.379067], [0.393113, 5.979205, 21.382351], [1.945503, 2.720479, 22.538926], [-1.949414, 5.243594, 22.53632], [-0.392015, 3.440682, 0.552122], [0.389895, 0.920679, 0.553945], [1.945419, 7.763089, 1.713044], [2.725983, 5.224269, 1.714763], [-0.390754, 1.987117, 2.820053], [0.389251, 4.512491, 2.836125], [1.921928, 6.316393, 4.019091], [-1.939068, 3.784965, 3.984132], [-0.416384, 0.540562, 4.950298], [0.367542, 3.078906, 5.120659], [-0.400487, 1.278882, 16.778562], [-4.265824, 3.800311, 16.779821], [-2.732136, 5.586136, 15.530263], [-1.927804, 3.063884, 15.528912], [-0.397875, -0.163575, 14.46274], [0.419638, 7.397167, 14.471198], [-2.724427, 4.149744, 13.284661], [-1.932464, 6.6783, 13.272469], [-0.380838, 8.474551, 12.192167], [0.40158, 0.899064, 12.186813], [-2.707923, 2.674134, 11.008499], [-1.936852, 5.198015, 11.016124], [-0.391582, 7.035317, 9.883091], [-4.267199, 4.460438, 9.937238], [-2.661819, 6.315086, 8.761156], [-1.932356, 3.780035, 8.675997], [-0.328366, 0.534238, 7.514154], [0.463685, 8.026855, 7.646813], [-2.669444, 4.871273, 6.275387], [-1.976808, 2.386919, 6.3031]]}}, {"cell": "(11-22) twin boundary with one Ca", "site": "in place of one Ru, 0.0 Å from site 2, with like sites only 2.65 Å apart, 12 neighbours at 2.72–2.84 Å and the next at 3.69", "energy_from_the_grain_eV": -0.136, "k_mesh": [5, 5, 2], "energy_eV": -467180.1185300608, "stress_GPa": [[-0.3591, -0.009, -0.1441], [-0.009, -1.5381, 0.209], [-0.1441, 0.209, -2.5346]], "total_site_moment_bohr_magnetons": 0.0, "start_made_by": "relaxation in the learned potential PET-OMat", "start_angstrom": {"symbols": ["Ru", "Ru", "Ru", "Ru", "Ru", "Ru", "Ru", "Ru", "Ru", "Ru", "Ru", "Ru", "Ru", "Ru", "Ru", "Ru", "Ru", "Ru", "Ru", "Ru", "Ru", "Ru", "Ru", "Ru", "Ru", "Ru", "Ru", "Ru", "Ru", "Ru", "Ru", "Ru", "Ru", "Ru", "Ru", "Ru", "Ru", "Ru", "Ru", "Ru", "Ru", "Ru", "Ru", "Ru", "Ru", "Ru", "Ru", "Ru", "Ru", "Ru", "Ru", "Ru", "Ru", "Ru", "Ru", "Ru", "Ru", "Ru", "Ru", "Ru", "Ru", "Ru", "Ru", "Ru", "Ca", "Ru", "Ru", "Ru", "Ru", "Ru", "Ru", "Ru", "Ru", "Ru", "Ru", "Ru", "Ru", "Ru", "Ru", "Ru"], "cell": [[4.682946, 5.046903, 0.0], [-4.682946, 5.046903, 0.0], [0.0, -1.429956, 23.09771]], "positions": [[1.961969, 5.601222, 18.034604], [-1.928051, 3.09306, 18.042212], [-0.395978, -0.152481, 19.12758], [0.417358, 2.376694, 19.130324], [1.956927, 4.174934, 20.291863], [-1.93389, 1.658398, 20.292605], [-0.37839, 3.455082, 21.411979], [0.400707, 0.929881, 21.413706], [-2.722448, 2.716902, 22.564677], [2.744562, 5.240389, 22.563742], [-0.381191, 8.484616, 0.585545], [0.402027, 5.960589, 0.586292], [1.960617, 2.700466, 1.74048], [-1.941966, 5.223573, 1.740557], [-0.387165, 7.026678, 2.854478], [-4.278162, 4.502837, 2.853654], [-2.742155, 6.305371, 4.031748], [2.757792, 3.78187, 4.031044], [-0.394951, 5.598182, 5.098368], [0.411804, 8.120939, 5.097798], [-0.417673, 6.325212, 16.761914], [0.397795, 3.798756, 16.796752], [1.85625, 5.604772, 15.569806], [2.663358, 2.967131, 15.560692], [-0.421006, 4.876454, 14.428778], [0.435346, 2.432279, 14.419911], [1.907247, 4.140857, 13.21138], [-2.001063, 1.678297, 13.195748], [-0.398549, 3.434009, 12.136215], [0.385289, 5.96433, 12.117577], [1.961385, 2.711916, 10.94329], [2.738635, 5.223091, 10.970452], [-0.396195, 1.993615, 9.822414], [0.397756, 4.510983, 9.84162], [1.939098, 6.313266, 8.659376], [2.756247, 3.791893, 8.656303], [-0.396732, 5.601039, 7.590928], [0.408044, 3.080526, 7.586029], [1.939119, 4.867872, 6.344463], [-1.925276, 7.389582, 6.347876], [-2.747348, 5.616602, 18.055068], [2.782064, 3.088328, 18.035432], [-0.395485, 4.88967, 19.127909], [0.41707, 7.410505, 19.122578], [-2.72541, 4.177711, 20.293636], [-1.93174, 6.699688, 20.294326], [4.303961, 3.451906, 21.417604], [0.402832, 5.976559, 21.412802], [1.960294, 2.717909, 22.56517], [-1.939444, 5.241972, 22.565467], [-0.382134, 3.437479, 0.586608], [0.402635, 0.91424, 0.586596], [1.96091, 7.746801, 1.740589], [2.741296, 5.223363, 1.741055], [-0.38661, 1.979931, 2.854018], [0.404565, 4.503664, 2.853735], [1.941104, 6.305342, 4.03095], [-1.92447, 3.78224, 4.031786], [-0.39555, 0.550558, 5.09614], [0.41058, 3.074075, 5.098137], [-0.389187, 1.308373, 16.896305], [-4.224931, 3.751065, 16.879413], [-2.658517, 5.545912, 15.57286], [-1.936238, 3.029673, 15.493727], [-0.409239, -0.164952, 14.494033], [0.407016, 7.323158, 14.450917], [-2.686022, 4.156766, 13.208427], [-1.960711, 6.676949, 13.253331], [-0.399827, 8.458592, 12.063972], [0.408557, 0.960832, 12.058815], [-2.737619, 2.707968, 10.936265], [-1.946207, 5.229182, 10.941437], [-0.386097, 7.035903, 9.839814], [-4.287423, 4.518366, 9.829693], [-2.747925, 6.315258, 8.654792], [-1.927466, 3.790499, 8.664047], [-0.397329, 0.553931, 7.586222], [0.40805, 8.123855, 7.585204], [-2.743006, 4.86676, 6.34605], [-1.926582, 2.342453, 6.34387]]}, "relaxed_by_dft_angstrom": {"symbols": ["Ru", "Ru", "Ru", "Ru", "Ru", "Ru", "Ru", "Ru", "Ru", "Ru", "Ru", "Ru", "Ru", "Ru", "Ru", "Ru", "Ru", "Ru", "Ru", "Ru", "Ru", "Ru", "Ru", "Ru", "Ru", "Ru", "Ru", "Ru", "Ru", "Ru", "Ru", "Ru", "Ru", "Ru", "Ru", "Ru", "Ru", "Ru", "Ru", "Ru", "Ru", "Ru", "Ru", "Ru", "Ru", "Ru", "Ru", "Ru", "Ru", "Ru", "Ru", "Ru", "Ru", "Ru", "Ru", "Ru", "Ru", "Ru", "Ru", "Ru", "Ru", "Ru", "Ru", "Ru", "Ca", "Ru", "Ru", "Ru", "Ru", "Ru", "Ru", "Ru", "Ru", "Ru", "Ru", "Ru", "Ru", "Ru", "Ru", "Ru"], "cell": [[4.682946, 5.046903, 0.0], [-4.682946, 5.046903, 0.0], [0.0, -1.429956, 23.09771]], "positions": [[1.972692, 5.597197, 18.032901], [-1.926112, 3.089988, 18.040954], [-0.395414, -0.160689, 19.120686], [0.416202, 2.372417, 19.121524], [1.95616, 4.168993, 20.289338], [-1.935425, 1.651852, 20.295409], [-0.378391, 3.454695, 21.408338], [0.40302, 0.927385, 21.409328], [-2.72257, 2.714581, 22.562786], [2.745088, 5.240432, 22.563007], [-0.380679, 8.482914, 0.582312], [0.40212, 5.960643, 0.585742], [1.959921, 2.700778, 1.740721], [-1.941666, 5.223192, 1.740407], [-0.385579, 7.02784, 2.856072], [-4.279235, 4.503794, 2.852724], [-2.742761, 6.305462, 4.033224], [2.758833, 3.780646, 4.028516], [-0.394371, 5.599389, 5.09953], [0.412014, 8.123233, 5.099315], [-0.413141, 6.3271, 16.767325], [0.402615, 3.797169, 16.790844], [1.855066, 5.620722, 15.571048], [2.668632, 2.969459, 15.55315], [-0.419853, 4.870751, 14.428944], [0.434236, 2.428557, 14.411316], [1.913629, 4.146734, 13.217394], [-1.993774, 1.684244, 13.197949], [-0.395723, 3.426523, 12.139593], [0.386457, 5.966038, 12.120142], [1.959712, 2.721623, 10.945971], [2.739202, 5.217362, 10.979779], [-0.400798, 1.996187, 9.821892], [0.396505, 4.512467, 9.841519], [1.936714, 6.317839, 8.660449], [2.754019, 3.798662, 8.655135], [-0.404333, 5.603455, 7.593568], [0.406592, 3.083957, 7.585612], [1.938633, 4.869857, 6.34412], [-1.926739, 7.39064, 6.348945], [-2.746649, 5.608848, 18.050907], [2.775569, 3.078531, 18.037848], [-0.393475, 4.886753, 19.1317], [0.419443, 7.408555, 19.117519], [-2.722415, 4.17131, 20.293834], [-1.929326, 6.692942, 20.291625], [4.30419, 3.453952, 21.417168], [0.405214, 5.973563, 21.410806], [1.961844, 2.717462, 22.564094], [-1.939962, 5.241804, 22.565746], [-0.381104, 3.437007, 0.586508], [0.403514, 0.91285, 0.585322], [1.960516, 7.747451, 1.740754], [2.741145, 5.222219, 1.741789], [-0.385403, 1.980849, 2.852583], [0.403733, 4.504646, 2.853883], [1.940591, 6.304813, 4.032629], [-1.923527, 3.78299, 4.031637], [-0.39895, 0.55014, 5.095113], [0.409353, 3.074374, 5.099907], [-0.378351, 1.306011, 16.888996], [-4.235603, 3.75079, 16.870378], [-2.663998, 5.552841, 15.570865], [-1.936624, 3.038113, 15.504623], [-0.400868, -0.155222, 14.491061], [0.399062, 7.329398, 14.454811], [-2.69678, 4.159297, 13.21075], [-1.962973, 6.672249, 13.257371], [-0.39595, 8.461915, 12.066831], [0.404757, 0.960222, 12.059068], [-2.736603, 2.711946, 10.93558], [-1.95011, 5.233855, 10.947292], [-0.385134, 7.028949, 9.850824], [-4.290211, 4.523932, 9.82876], [-2.748546, 6.313626, 8.65335], [-1.926393, 3.780234, 8.66997], [-0.396045, 0.550599, 7.586954], [0.403268, 8.12492, 7.58357], [-2.74377, 4.869372, 6.3481], [-1.928019, 2.345973, 6.345526]]}}, {"cell": "clean Σ7(0001) twist boundary", "k_mesh": [5, 5, 1], "energy_eV": -494812.4085025816, "stress_GPa": [[0.6578, 0.0154, 0.0758], [0.0154, 0.58, 0.4806], [0.0758, 0.4806, -0.583]], "total_site_moment_bohr_magnetons": 0.0, "start_made_by": "relaxation in the learned potential PET-OMat", "start_angstrom": {"symbols": ["Ru", "Ru", "Ru", "Ru", "Ru", "Ru", "Ru", "Ru", "Ru", "Ru", "Ru", "Ru", "Ru", "Ru", "Ru", "Ru", "Ru", "Ru", "Ru", "Ru", "Ru", "Ru", "Ru", "Ru", "Ru", "Ru", "Ru", "Ru", "Ru", "Ru", "Ru", "Ru", "Ru", "Ru", "Ru", "Ru", "Ru", "Ru", "Ru", "Ru", "Ru", "Ru", "Ru", "Ru", "Ru", "Ru", "Ru", "Ru", "Ru", "Ru", "Ru", "Ru", "Ru", "Ru", "Ru", "Ru", "Ru", "Ru", "Ru", "Ru", "Ru", "Ru", "Ru", "Ru", "Ru", "Ru", "Ru", "Ru", "Ru", "Ru", "Ru", "Ru", "Ru", "Ru", "Ru", "Ru", "Ru", "Ru", "Ru", "Ru", "Ru", "Ru", "Ru", "Ru"], "cell": [[6.75925, 2.341473, 0.0], [1.35185, 7.024419, 0.0], [0.225308, 2.809767, 25.827049]], "positions": [[0.902868, 3.211576, 22.634739], [6.273424, 4.771866, 20.570507], [2.272997, 5.568204, 22.641307], [0.995891, 4.755861, 20.528429], [3.634771, 7.895809, 22.659712], [2.262351, 7.191777, 20.583], [4.953037, 10.230827, 22.644286], [3.587868, 9.466134, 20.482817], [4.951775, 5.563034, 22.679891], [3.578474, 4.743721, 20.551294], [6.321469, 7.865378, 22.657082], [4.992962, 7.099325, 20.512741], [7.659033, 10.244788, 22.645814], [6.302421, 9.418321, 20.603267], [0.686711, 0.401295, 1.081702], [7.665914, 11.79725, 24.779835], [2.037118, 2.747386, 1.080806], [0.915997, 4.772589, 24.774962], [3.38613, 5.085299, 1.077103], [2.259016, 7.119687, 24.779676], [4.741876, 7.427949, 1.081066], [3.609691, 9.457248, 24.762253], [4.742724, 2.742212, 1.099537], [3.611227, 4.769961, 24.778631], [6.094287, 5.078427, 1.082655], [4.96678, 7.113478, 24.78574], [7.437415, 7.425723, 1.085965], [6.316775, 9.451075, 24.780367], [2.073836, 7.429092, 5.292091], [7.447708, 8.988986, 3.225661], [2.058842, 2.777042, 5.256673], [0.695641, 1.953935, 3.215358], [3.355308, 5.101786, 5.345286], [2.030174, 4.332796, 3.208727], [4.771797, 7.448068, 5.310386], [3.399852, 6.637977, 3.18046], [4.764372, 2.740607, 5.386003], [3.401707, 1.964692, 3.215275], [6.095573, 5.000514, 5.281654], [4.718445, 4.304192, 3.206577], [7.356886, 7.44464, 5.325313], [6.078654, 6.628881, 3.219114], [1.527866, 5.028132, 16.110754], [6.664718, 7.181141, 18.223745], [4.035603, 4.066397, 16.116173], [2.498455, 3.848061, 18.25843], [7.931295, 10.066205, 16.132493], [6.378504, 9.893301, 18.171444], [3.668701, 6.715937, 16.137154], [2.118374, 6.446765, 18.192878], [6.184978, 5.710265, 16.138042], [4.672639, 5.524188, 18.300774], [3.288831, 9.412189, 16.096887], [0.430285, 2.116533, 18.216664], [5.777623, 8.407314, 16.131516], [4.251338, 8.155354, 18.227038], [1.547048, 5.052375, 11.862162], [6.749485, 7.171768, 13.999498], [4.0543, 4.053639, 11.860983], [2.508498, 3.827598, 13.985798], [7.913766, 10.072383, 11.869683], [6.371462, 9.851587, 13.999765], [3.662779, 6.722991, 11.852136], [2.12053, 6.497933, 13.99763], [6.176185, 5.726581, 11.863688], [4.634583, 5.501326, 14.008517], [1.924368, 2.37216, 11.861516], [0.383234, 2.151433, 13.992624], [5.788143, 8.395804, 11.874574], [4.242523, 8.169536, 14.001038], [1.635983, 5.043784, 7.643166], [6.769664, 7.19568, 9.746989], [4.04586, 4.058929, 7.639888], [2.518893, 3.815795, 9.731402], [7.87046, 10.105978, 7.635613], [5.010824, 2.811502, 9.765272], [3.630803, 6.701983, 7.554616], [2.112703, 6.516207, 9.725546], [6.170389, 5.782035, 7.66414], [4.627182, 5.50647, 9.725727], [1.912656, 2.330351, 7.690208], [0.361871, 2.15711, 9.729363], [5.796156, 8.373907, 7.608014], [4.259148, 8.157594, 9.742872]]}, "relaxed_by_dft_angstrom": {"symbols": ["Ru", "Ru", "Ru", "Ru", "Ru", "Ru", "Ru", "Ru", "Ru", "Ru", "Ru", "Ru", "Ru", "Ru", "Ru", "Ru", "Ru", "Ru", "Ru", "Ru", "Ru", "Ru", "Ru", "Ru", "Ru", "Ru", "Ru", "Ru", "Ru", "Ru", "Ru", "Ru", "Ru", "Ru", "Ru", "Ru", "Ru", "Ru", "Ru", "Ru", "Ru", "Ru", "Ru", "Ru", "Ru", "Ru", "Ru", "Ru", "Ru", "Ru", "Ru", "Ru", "Ru", "Ru", "Ru", "Ru", "Ru", "Ru", "Ru", "Ru", "Ru", "Ru", "Ru", "Ru", "Ru", "Ru", "Ru", "Ru", "Ru", "Ru", "Ru", "Ru", "Ru", "Ru", "Ru", "Ru", "Ru", "Ru", "Ru", "Ru", "Ru", "Ru", "Ru", "Ru"], "cell": [[6.75925, 2.341473, 0.0], [1.35185, 7.024419, 0.0], [0.225308, 2.809767, 25.827049]], "positions": [[0.908792, 3.205476, 22.630252], [6.289533, 4.764894, 20.567296], [2.272858, 5.557547, 22.635755], [0.986373, 4.737231, 20.539075], [3.629604, 7.889319, 22.662644], [2.272736, 7.161603, 20.574546], [4.957556, 10.221301, 22.638516], [3.597254, 9.46409, 20.501941], [4.958827, 5.553173, 22.67764], [3.583399, 4.739599, 20.54551], [6.322589, 7.866634, 22.65319], [4.987436, 7.086538, 20.51908], [7.662405, 10.235023, 22.640287], [6.300674, 9.409823, 20.586335], [0.688528, 0.401273, 1.095444], [7.66629, 11.79822, 24.766783], [2.039298, 2.750667, 1.087625], [0.918363, 4.769259, 24.771678], [3.388663, 5.08893, 1.098839], [2.262864, 7.117142, 24.771539], [4.740085, 7.43395, 1.097937], [3.609862, 9.453592, 24.751876], [4.745325, 2.746498, 1.110454], [3.615456, 4.765013, 24.762643], [6.093595, 5.081548, 1.091955], [4.967098, 7.110065, 24.763826], [7.437149, 7.429977, 1.088748], [6.317033, 9.448626, 24.774463], [2.062757, 7.436791, 5.297872], [7.445714, 8.995305, 3.231039], [2.064392, 2.788939, 5.275507], [0.695929, 1.963811, 3.220875], [3.366294, 5.114991, 5.339251], [2.032436, 4.332841, 3.21257], [4.76922, 7.453279, 5.315918], [3.395908, 6.647746, 3.182224], [4.759841, 2.743291, 5.36512], [3.399234, 1.97564, 3.221279], [6.088373, 5.031912, 5.288662], [4.727035, 4.310366, 3.203161], [7.369325, 7.462649, 5.316503], [6.082201, 6.64078, 3.224191], [1.530126, 5.043136, 16.115482], [6.673588, 7.184978, 18.225622], [4.039669, 4.070057, 16.118487], [2.489797, 3.851593, 18.252466], [7.925754, 10.073951, 16.134712], [6.375124, 9.906801, 18.189666], [3.66809, 6.725406, 16.140739], [2.125283, 6.468551, 18.201953], [6.18271, 5.722132, 16.143165], [4.661313, 5.544233, 18.273199], [3.285354, 9.416169, 16.100107], [0.416734, 2.141605, 18.21412], [5.780229, 8.416187, 16.133762], [4.257736, 8.169572, 18.232619], [1.549224, 5.049625, 11.85374], [6.744457, 7.173854, 14.006943], [4.054473, 4.050647, 11.844917], [2.507241, 3.82872, 14.003605], [7.910844, 10.067573, 11.860994], [6.368734, 9.854477, 14.011397], [3.661501, 6.720672, 11.840802], [2.120823, 6.497823, 14.005657], [6.172593, 5.725614, 11.855891], [4.633011, 5.502563, 14.019895], [1.923936, 2.368489, 11.849815], [0.383732, 2.155296, 13.99988], [5.786143, 8.393932, 11.855855], [4.23963, 8.171379, 14.016644], [1.622238, 5.03875, 7.640122], [6.764555, 7.179211, 9.741753], [4.036976, 4.044691, 7.632622], [2.513121, 3.805672, 9.728886], [7.878681, 10.081303, 7.640669], [5.010843, 2.807336, 9.762901], [3.637635, 6.68282, 7.584277], [2.112224, 6.502581, 9.719521], [6.159208, 5.759993, 7.656279], [4.624528, 5.495915, 9.721134], [1.912095, 2.314523, 7.671173], [0.364678, 2.149043, 9.725783], [5.803502, 8.370088, 7.613211], [4.252063, 8.153317, 9.739669]]}}, {"cell": "Σ7(0001) twist boundary with one Ca", "site": "in place of one Ru, with the grains slid, 10 neighbours at 2.44–2.85 Å and the next at 3.37", "energy_from_the_grain_eV": -1.292, "k_mesh": [5, 5, 1], "energy_eV": -490742.06871018093, "stress_GPa": [[-1.5741, 0.0215, 0.0291], [0.0215, -1.6668, -0.155], [0.0291, -0.155, -2.9664]], "total_site_moment_bohr_magnetons": 0.0, "start_made_by": "relaxation in the learned potential PET-OMat", "start_angstrom": {"symbols": ["Ru", "Ru", "Ru", "Ru", "Ru", "Ru", "Ru", "Ru", "Ru", "Ru", "Ru", "Ru", "Ru", "Ru", "Ru", "Ru", "Ru", "Ru", "Ru", "Ru", "Ru", "Ru", "Ru", "Ru", "Ru", "Ru", "Ru", "Ru", "Ru", "Ru", "Ru", "Ru", "Ru", "Ru", "Ru", "Ru", "Ru", "Ru", "Ru", "Ru", "Ru", "Ru", "Ru", "Ru", "Ru", "Ru", "Ru", "Ru", "Ru", "Ru", "Ru", "Ru", "Ru", "Ru", "Ru", "Ru", "Ru", "Ru", "Ru", "Ru", "Ru", "Ru", "Ru", "Ru", "Ru", "Ru", "Ru", "Ru", "Ru", "Ru", "Ru", "Ru", "Ru", "Ru", "Ru", "Ru", "Ru", "Ru", "Ru", "Ru", "Ru", "Ru", "Ca", "Ru"], "cell": [[6.75925, 2.341473, 0.0], [1.35185, 7.024419, 0.0], [0.225308, 2.809767, 25.827049]], "positions": [[0.761557, 2.556368, 22.667674], [6.178531, 4.101997, 20.5536], [2.114504, 4.852425, 22.652091], [0.755397, 4.126115, 20.541247], [3.432808, 7.227901, 22.643578], [2.089125, 6.366394, 20.561122], [4.799575, 9.552255, 22.633654], [3.406037, 8.769789, 20.565729], [4.832538, 4.880239, 22.643716], [3.553072, 4.076637, 20.556872], [6.18046, 7.245751, 22.648308], [4.808902, 6.474988, 20.619903], [7.513504, 9.558382, 22.629676], [6.138373, 8.828371, 20.462086], [0.54148, -0.257928, 1.088364], [7.518068, 11.129968, 24.754106], [1.878149, 2.07698, 1.069273], [0.756229, 4.105811, 24.768535], [3.223176, 4.423634, 1.091924], [2.110929, 6.440722, 24.754226], [4.588075, 6.750633, 1.088149], [3.456948, 8.783321, 24.763644], [4.589322, 2.07895, 1.073162], [3.469019, 4.097537, 24.7545], [5.93948, 4.428507, 1.071196], [4.808199, 6.450158, 24.749511], [7.293594, 6.756235, 1.064155], [6.1602, 8.791456, 24.746909], [1.856262, 6.790827, 5.330243], [7.34059, 8.30478, 3.158021], [1.917893, 2.002951, 5.363348], [0.520995, 1.325294, 3.206401], [3.221943, 4.401012, 5.324525], [1.868996, 3.614309, 3.208412], [4.619173, 6.75481, 5.324489], [3.230422, 5.985042, 3.219614], [4.579467, 2.0797, 5.005871], [3.188987, 1.266361, 3.159409], [5.850798, 4.457026, 5.355073], [4.583693, 3.697896, 3.148304], [7.355463, 6.837774, 5.335301], [5.965538, 5.983089, 3.20563], [1.697543, 5.754108, 16.154984], [6.949404, 7.798516, 18.242593], [4.197977, 4.695171, 16.148123], [2.5757, 4.51146, 18.254463], [8.044962, 10.747933, 16.144367], [6.47741, 10.510542, 18.288235], [3.832918, 7.407897, 16.152411], [2.321938, 7.268718, 18.228101], [6.346475, 6.391859, 16.154577], [4.783812, 6.14928, 18.153252], [3.436613, 10.069733, 16.165182], [0.546285, 2.824201, 18.302451], [5.966641, 9.070668, 16.119747], [4.440325, 8.843821, 18.227351], [1.709641, 5.710931, 11.898173], [6.909917, 7.838851, 14.029002], [4.214818, 4.727362, 11.890262], [2.662739, 4.495376, 14.047299], [8.076335, 10.735678, 11.896259], [6.521954, 10.516639, 14.027904], [3.810977, 7.392412, 11.89656], [2.277477, 7.173257, 14.031462], [6.328226, 6.386035, 11.900129], [4.788028, 6.168027, 14.03462], [2.083581, 3.048726, 11.896895], [0.544204, 2.823439, 14.048967], [5.946432, 9.065023, 11.854922], [4.404744, 8.845502, 14.03989], [1.781701, 5.643666, 7.642464], [6.932988, 7.793651, 9.809377], [4.226324, 4.821139, 7.648845], [2.700733, 4.472477, 9.783143], [8.219185, 10.770767, 7.631096], [5.192921, 3.526026, 9.812044], [3.72305, 7.341364, 7.682702], [2.242164, 7.133672, 9.775767], [6.299166, 6.227328, 7.619288], [4.78242, 6.20622, 9.776793], [1.976437, 3.126028, 7.618783], [0.54323, 2.819123, 9.780289], [5.960196, 9.064727, 7.481563], [4.356017, 8.840185, 9.809883]]}, "relaxed_by_dft_angstrom": {"symbols": ["Ru", "Ru", "Ru", "Ru", "Ru", "Ru", "Ru", "Ru", "Ru", "Ru", "Ru", "Ru", "Ru", "Ru", "Ru", "Ru", "Ru", "Ru", "Ru", "Ru", "Ru", "Ru", "Ru", "Ru", "Ru", "Ru", "Ru", "Ru", "Ru", "Ru", "Ru", "Ru", "Ru", "Ru", "Ru", "Ru", "Ru", "Ru", "Ru", "Ru", "Ru", "Ru", "Ru", "Ru", "Ru", "Ru", "Ru", "Ru", "Ru", "Ru", "Ru", "Ru", "Ru", "Ru", "Ru", "Ru", "Ru", "Ru", "Ru", "Ru", "Ru", "Ru", "Ru", "Ru", "Ru", "Ru", "Ru", "Ru", "Ru", "Ru", "Ru", "Ru", "Ru", "Ru", "Ru", "Ru", "Ru", "Ru", "Ru", "Ru", "Ru", "Ru", "Ca", "Ru"], "cell": [[6.75925, 2.341473, 0.0], [1.35185, 7.024419, 0.0], [0.225308, 2.809767, 25.827049]], "positions": [[0.75719, 2.576009, 22.670846], [6.159907, 4.127838, 20.555057], [2.115974, 4.890951, 22.653302], [0.778315, 4.151312, 20.529536], [3.445115, 7.254575, 22.636082], [2.073233, 6.430781, 20.568899], [4.804518, 9.58683, 22.636731], [3.415025, 8.806188, 20.5529], [4.825337, 4.915663, 22.638937], [3.537068, 4.102248, 20.561171], [6.177289, 7.258968, 22.652677], [4.820777, 6.517205, 20.593144], [7.509113, 9.587991, 22.63044], [6.151989, 8.862465, 20.489076], [0.541262, -0.235694, 1.085779], [7.523591, 11.145455, 24.760248], [1.876063, 2.095218, 1.074242], [0.754178, 4.126413, 24.752914], [3.219217, 4.439488, 1.06973], [2.107472, 6.459229, 24.756626], [4.593236, 6.763939, 1.076495], [3.458015, 8.808616, 24.760844], [4.586424, 2.094291, 1.06525], [3.46515, 4.120789, 24.766249], [5.944071, 4.443391, 1.078589], [4.811397, 6.475634, 24.768077], [7.292264, 6.772766, 1.076987], [6.162033, 8.812573, 24.742615], [1.887286, 6.786507, 5.329875], [7.336307, 8.32215, 3.168564], [1.901811, 2.031782, 5.330801], [0.521107, 1.326389, 3.200059], [3.210994, 4.440034, 5.325593], [1.875414, 3.643188, 3.209183], [4.602518, 6.773141, 5.307995], [3.235498, 5.996414, 3.210596], [4.586657, 2.112924, 5.050191], [3.19851, 1.280541, 3.169705], [5.877266, 4.450333, 5.352451], [4.57843, 3.70682, 3.165023], [7.333078, 6.825469, 5.334068], [5.953206, 5.993031, 3.196434], [1.69415, 5.716835, 16.158], [6.943421, 7.78623, 18.256525], [4.196863, 4.67641, 16.147946], [2.587146, 4.475192, 18.24763], [8.055017, 10.720019, 16.14726], [6.492864, 10.47499, 18.268078], [3.834679, 7.373999, 16.155141], [2.304639, 7.214121, 18.221634], [6.342444, 6.363638, 16.158847], [4.798089, 6.102644, 18.202209], [3.440244, 10.046082, 16.170003], [0.559159, 2.793546, 18.280651], [5.958852, 9.043076, 16.107309], [4.425101, 8.809541, 18.230559], [1.703438, 5.694427, 11.895632], [6.912618, 7.815025, 14.034657], [4.21495, 4.713281, 11.894874], [2.658299, 4.478444, 14.029768], [8.085586, 10.721829, 11.891661], [6.525714, 10.495897, 14.030209], [3.809668, 7.374815, 11.89947], [2.27549, 7.154929, 14.027821], [6.325108, 6.363007, 11.895785], [4.787521, 6.147445, 14.024304], [2.077933, 3.038507, 11.89804], [0.541361, 2.800366, 14.054487], [5.943713, 9.048549, 11.862997], [4.404773, 8.827478, 14.031826], [1.803923, 5.623164, 7.63619], [6.929376, 7.794052, 9.818175], [4.225081, 4.805569, 7.664897], [2.698728, 4.467363, 9.780977], [8.202789, 10.773194, 7.634713], [5.19007, 3.500733, 9.817264], [3.709707, 7.324911, 7.648419], [2.241944, 7.124427, 9.778022], [6.308959, 6.2096, 7.616057], [4.782042, 6.194515, 9.767273], [1.978953, 3.109701, 7.655432], [0.536214, 2.807338, 9.771019], [5.955411, 9.02375, 7.485754], [4.365739, 8.823511, 9.810273]]}}], "run_times": ["r²SCAN lattice constants in the DFT code (2 atoms): 54 s on 16 vCPUs (Intel Xeon).", "r²SCAN equation of state in the DFT code (2 atoms): 19 s on 16 vCPUs (AMD EPYC).", "vibrations with the learned potential PET-OMat (96 atoms): 56 s on 16 vCPUs (AMD EPYC).", "search for sites, and vibrations, with the learned potential PET-OMat, 4 runs (80 to 96 atoms): 93 to 227 s each on 16 vCPUs (AMD EPYC).", "r²SCAN relaxation, 10 runs (80 to 96 atoms): 39 to 1,007 s each on 16 vCPUs (AMD EPYC, Intel Xeon).", "search for the boundary's structure with the learned potential PET-OMat, 3 runs (80 to 88 atoms): 65 to 67 s each on 16 vCPUs (AMD EPYC)."]}